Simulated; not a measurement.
{"series": "XPS shifts: added H atoms in amorphous In–Ga–Zn oxide (In:Ga:Zn = 1:3:2)", "what_changes": "the site", "about": "These values are gathered from the members' own records, and the series may have further members that aren't given here. A pair of members is compared in the methods that have both. The methods disagree on it if two put it in opposite orders, each by more than any stated margin, and it's otherwise too close to tell if one is within that margin. Signs are counted likewise. A percentage is null where the mean size is within the margin. Agreement between methods doesn't show that they're right.", "quantities": [{"quantity": "the change from the perfect film in the mean initial-state shift of the O within 4 Å of the defect at charge −1, in eV", "methods_and_checks": ["Plane-wave PAW DFT in VASP 6.6.1, with the potentials In_d, Ga_d_GW, Zn, O and H, at 450 eV, in a periodic amorphous cell of about 72 metal atoms, made self-consistent at the one k-point (¼, ¼, ¼). Each run begins with a rough one in PBEsol, which in a charged cell gives a BRMIX warning, as it starts from neutral atoms. Every run is a single point at a structure that r²SCAN relaxed in our DFT code, in a cell that a learned potential had quenched. A defect's structure is a minimum from a search about one site. It needn't be the lowest there, nor its charge the stable one. The cell has one defect for about 100 O, and a uniform background cancels any charge. Its O are matched to the perfect film's by the least movement, which also names any vacant site, and a distance from the defect is from the nearest of that site and its H. r²SCAN and LAK are meta-GGAs, and HSE06 is a screened hybrid. A shift is a core electron's binding energy, as XPS sees it, less its element's mean in the perfect cell. An initial-state shift has no hole, and is that of the depth of r²SCAN's 1s level, for the metals too. A shift with the hole comes from the cost in total energy of taking an electron from one atom's O 1s, In 3d, Ga 2p or Zn 2p shell and out of the cell, while the valence electrons relax, without spin, and the atoms and the other core electrons are held. That cost less the 1s level's depth is set against its mean over eight O, or two atoms of that metal, drawn at random from the perfect cell, and the difference is added to the initial-state shift. A defect's cell is aligned with the perfect one on the levels of the half of the atoms that lie furthest from the defect. The atoms described are any hydroxyl's O, the nearest metal to any H on metal and, where electrons are trapped, the nearby metal or pair of metals whose spheres gain most s electrons in r²SCAN. Beside an H, those must also match the metals that hold the electrons in our DFT code. If that leaves no O or no metal, the most changed one is added, which is that within 4 Å whose 1s level the defect moves most, up or down. In, Ga and Zn count as bonded to O within 2.65, 2.35 and 2.5 Å, and to H within 2.45, 2.2 and 2.25, and H to O within 1.3. An initial-state shift can have the wrong sign beside a defect: in our first 450 or so defects, r²SCAN's hole added 0.4 to 1.0 eV at a hydroxyl, and took 0.3 to 1.0 eV from a metal with trapped electrons, 0.2 ± 0.1 from a hydride's metal and 0.1 ± 0.2 from an O beside a vacancy. Beside a charged defect that was alone, with no free carriers, the shifts would be roughly 0.2 eV higher for each positive charge and lower for each negative one, which can be 100% of them, and that isn't added. The few drawn atoms leave the zero of the shifts with a hole unsure by about 0.04 eV, or 8% of a shift of 0.5 eV. In five defects' cells, a cutoff of 600 eV or four k-points moved r²SCAN's shifts by at most 0.01 eV, or 2% of their mean size. Between gases, such shifts were within about 5% of those of PySCF with all electrons, though each metal had only two or three gases. No larger cell was tried, and no second code has repeated a film. Against hydroxyls' measured O 1s shifts in eight crystalline hydroxides and oxyhydroxides, r²SCAN's were 14% (0.16 eV) off on average, mostly too small, which passes our bar of 25%. LAK's and HSE06's were 12% off. In amorphous InGaZnO₄, ZnGa₂O₄ and ZnAl₂O₄, seven separations of O 1s from a metal's line, less the same in that metal's own oxide, were 92% (0.23 eV) off in r²SCAN, which misses that bar, though the sources themselves scatter by 0.1 to 0.3 eV. The shifts of metal–metal bonds in GaSe and InSe had the right sign and were 33% too small, but are too few for a test. No shift at a vacancy or a hydride was checked."], "members": [{"member": "cell 1, site 112", "note": "Its form is of a sort that usually isn't the lowest at this charge.", "r²SCAN": -0.26}, {"member": "cell 1, site 116", "note": "Its form is of a sort that usually isn't the lowest at this charge.", "r²SCAN": -0.08}, {"member": "cell 1, site 145", "note": "Its form is of a sort that usually isn't the lowest at this charge. Its form relaxes to another structure in HSE06.", "r²SCAN": -0.05}, {"member": "cell 1, site 87", "note": "Its form is of a sort that usually isn't the lowest at this charge.", "r²SCAN": -0.1}, {"member": "cell 2, site 112", "note": "Its form is of a sort that usually isn't the lowest at this charge.", "r²SCAN": -0.14}, {"member": "cell 2, site 142", "note": "Its form leaves a lasting rearrangement of the film. Its form is of a sort that usually isn't the lowest at this charge.", "r²SCAN": -0.07}, {"member": "cell 2, site 167", "note": "Its form lies over another that a wider search found at its site. Its form is of a sort that usually isn't the lowest at this charge.", "r²SCAN": -0.1}, {"member": "cell 2, site 85", "note": "Its form leaves a lasting rearrangement of the film. Its form is of a sort that usually isn't the lowest at this charge.", "r²SCAN": 0.03}, {"member": "cell 3, site 119", "note": "Its form is of a sort that usually isn't the lowest at this charge.", "r²SCAN": -0.08}, {"member": "cell 3, site 142", "note": "Its form is of a sort that usually isn't the lowest at this charge.", "r²SCAN": -0.14}, {"member": "cell 3, site 156", "note": "Its form is of a sort that usually isn't the lowest at this charge.", "r²SCAN": -0.18}, {"member": "cell 3, site 72", "note": "Its form leaves a lasting rearrangement of the film. Its form is of a sort that usually isn't the lowest at this charge.", "r²SCAN": 0.01}, {"member": "cell 4, site 126", "note": "Its form leaves a lasting rearrangement of the film. Its form is of a sort that usually isn't the lowest at this charge.", "r²SCAN": -0.09}, {"member": "cell 4, site 130", "note": "Its form is of a sort that usually isn't the lowest at this charge.", "r²SCAN": -0.08}, {"member": "cell 4, site 145", "note": "Its form is of a sort that usually isn't the lowest at this charge."}, {"member": "cell 4, site 157", "note": "Its form is of a sort that usually isn't the lowest at this charge.", "r²SCAN": -0.04}, {"member": "cell 5, site 123", "note": "Its form is of a sort that usually isn't the lowest at this charge.", "r²SCAN": -0.3}, {"member": "cell 5, site 165", "note": "Its form leaves a lasting rearrangement of the film. Its form is of a sort that usually isn't the lowest at this charge."}, {"member": "cell 5, site 78", "note": "Its form is of a sort that usually isn't the lowest at this charge.", "r²SCAN": -0.26}, {"member": "cell 5, site 98", "note": "Its form is of a sort that usually isn't the lowest at this charge.", "r²SCAN": -0.02}, {"member": "cell 6, site 100", "note": "Its form is of a sort that usually isn't the lowest at this charge.", "r²SCAN": -0.27}, {"member": "cell 6, site 122", "note": "Its form is of a sort that usually isn't the lowest at this charge."}, {"member": "cell 6, site 142", "note": "Its form is of a sort that usually isn't the lowest at this charge.", "r²SCAN": -0.07}, {"member": "cell 7, site 104", "note": "Its form is of a sort that usually isn't the lowest at this charge.", "r²SCAN": -0.16}, {"member": "cell 7, site 116", "note": "Its form is of a sort that usually isn't the lowest at this charge.", "r²SCAN": -0.26}, {"member": "cell 7, site 155", "note": "Its form is of a sort that usually isn't the lowest at this charge."}, {"member": "cell 7, site 80", "note": "Its form leaves a lasting rearrangement of the film. Its form is of a sort that usually isn't the lowest at this charge.", "r²SCAN": -0.05}, {"member": "cell 8, site 108", "note": "Its form is of a sort that usually isn't the lowest at this charge.", "r²SCAN": -0.29}, {"member": "cell 8, site 142", "note": "Its form leaves a lasting rearrangement of the film. Its form is of a sort that usually isn't the lowest at this charge.", "r²SCAN": -0.06}, {"member": "cell 8, site 146", "note": "Its form leaves a lasting rearrangement of the film. Its form is of a sort that usually isn't the lowest at this charge.", "r²SCAN": 0.02}, {"member": "cell 8, site 94", "note": "Its form is of a sort that usually isn't the lowest at this charge.", "r²SCAN": -0.06}]}, {"quantity": "the change from the perfect film in the number of the cell's O with an initial-state shift of over +0.8 eV at charge −1", "methods_and_checks": ["Plane-wave PAW DFT in VASP 6.6.1, with the potentials In_d, Ga_d_GW, Zn, O and H, at 450 eV, in a periodic amorphous cell of about 72 metal atoms, made self-consistent at the one k-point (¼, ¼, ¼). Each run begins with a rough one in PBEsol, which in a charged cell gives a BRMIX warning, as it starts from neutral atoms. Every run is a single point at a structure that r²SCAN relaxed in our DFT code, in a cell that a learned potential had quenched. A defect's structure is a minimum from a search about one site. It needn't be the lowest there, nor its charge the stable one. The cell has one defect for about 100 O, and a uniform background cancels any charge. Its O are matched to the perfect film's by the least movement, which also names any vacant site, and a distance from the defect is from the nearest of that site and its H. r²SCAN and LAK are meta-GGAs, and HSE06 is a screened hybrid. A shift is a core electron's binding energy, as XPS sees it, less its element's mean in the perfect cell. An initial-state shift has no hole, and is that of the depth of r²SCAN's 1s level, for the metals too. A shift with the hole comes from the cost in total energy of taking an electron from one atom's O 1s, In 3d, Ga 2p or Zn 2p shell and out of the cell, while the valence electrons relax, without spin, and the atoms and the other core electrons are held. That cost less the 1s level's depth is set against its mean over eight O, or two atoms of that metal, drawn at random from the perfect cell, and the difference is added to the initial-state shift. A defect's cell is aligned with the perfect one on the levels of the half of the atoms that lie furthest from the defect. The atoms described are any hydroxyl's O, the nearest metal to any H on metal and, where electrons are trapped, the nearby metal or pair of metals whose spheres gain most s electrons in r²SCAN. Beside an H, those must also match the metals that hold the electrons in our DFT code. If that leaves no O or no metal, the most changed one is added, which is that within 4 Å whose 1s level the defect moves most, up or down. In, Ga and Zn count as bonded to O within 2.65, 2.35 and 2.5 Å, and to H within 2.45, 2.2 and 2.25, and H to O within 1.3. An initial-state shift can have the wrong sign beside a defect: in our first 450 or so defects, r²SCAN's hole added 0.4 to 1.0 eV at a hydroxyl, and took 0.3 to 1.0 eV from a metal with trapped electrons, 0.2 ± 0.1 from a hydride's metal and 0.1 ± 0.2 from an O beside a vacancy. Beside a charged defect that was alone, with no free carriers, the shifts would be roughly 0.2 eV higher for each positive charge and lower for each negative one, which can be 100% of them, and that isn't added. The few drawn atoms leave the zero of the shifts with a hole unsure by about 0.04 eV, or 8% of a shift of 0.5 eV. In five defects' cells, a cutoff of 600 eV or four k-points moved r²SCAN's shifts by at most 0.01 eV, or 2% of their mean size. Between gases, such shifts were within about 5% of those of PySCF with all electrons, though each metal had only two or three gases. No larger cell was tried, and no second code has repeated a film. Against hydroxyls' measured O 1s shifts in eight crystalline hydroxides and oxyhydroxides, r²SCAN's were 14% (0.16 eV) off on average, mostly too small, which passes our bar of 25%. LAK's and HSE06's were 12% off. In amorphous InGaZnO₄, ZnGa₂O₄ and ZnAl₂O₄, seven separations of O 1s from a metal's line, less the same in that metal's own oxide, were 92% (0.23 eV) off in r²SCAN, which misses that bar, though the sources themselves scatter by 0.1 to 0.3 eV. The shifts of metal–metal bonds in GaSe and InSe had the right sign and were 33% too small, but are too few for a test. No shift at a vacancy or a hydride was checked."], "members": [{"member": "cell 1, site 112", "note": "Its form is of a sort that usually isn't the lowest at this charge.", "r²SCAN": -1.0}, {"member": "cell 1, site 116", "note": "Its form is of a sort that usually isn't the lowest at this charge.", "r²SCAN": 1.0}, {"member": "cell 1, site 145", "note": "Its form is of a sort that usually isn't the lowest at this charge. Its form relaxes to another structure in HSE06.", "r²SCAN": 1.0}, {"member": "cell 1, site 87", "note": "Its form is of a sort that usually isn't the lowest at this charge.", "r²SCAN": 1.0}, {"member": "cell 2, site 112", "note": "Its form is of a sort that usually isn't the lowest at this charge.", "r²SCAN": -1.0}, {"member": "cell 2, site 142", "note": "Its form leaves a lasting rearrangement of the film. Its form is of a sort that usually isn't the lowest at this charge.", "r²SCAN": -1.0}, {"member": "cell 2, site 167", "note": "Its form lies over another that a wider search found at its site. Its form is of a sort that usually isn't the lowest at this charge.", "r²SCAN": 0.0}, {"member": "cell 2, site 85", "note": "Its form leaves a lasting rearrangement of the film. Its form is of a sort that usually isn't the lowest at this charge.", "r²SCAN": 0.0}, {"member": "cell 3, site 119", "note": "Its form is of a sort that usually isn't the lowest at this charge.", "r²SCAN": 0.0}, {"member": "cell 3, site 142", "note": "Its form is of a sort that usually isn't the lowest at this charge.", "r²SCAN": -1.0}, {"member": "cell 3, site 156", "note": "Its form is of a sort that usually isn't the lowest at this charge.", "r²SCAN": 1.0}, {"member": "cell 3, site 72", "note": "Its form leaves a lasting rearrangement of the film. Its form is of a sort that usually isn't the lowest at this charge.", "r²SCAN": 1.0}, {"member": "cell 4, site 126", "note": "Its form leaves a lasting rearrangement of the film. Its form is of a sort that usually isn't the lowest at this charge.", "r²SCAN": 0.0}, {"member": "cell 4, site 130", "note": "Its form is of a sort that usually isn't the lowest at this charge.", "r²SCAN": 0.0}, {"member": "cell 4, site 145", "note": "Its form is of a sort that usually isn't the lowest at this charge.", "r²SCAN": 0.0}, {"member": "cell 4, site 157", "note": "Its form is of a sort that usually isn't the lowest at this charge.", "r²SCAN": 1.0}, {"member": "cell 5, site 123", "note": "Its form is of a sort that usually isn't the lowest at this charge.", "r²SCAN": 0.0}, {"member": "cell 5, site 165", "note": "Its form leaves a lasting rearrangement of the film. Its form is of a sort that usually isn't the lowest at this charge.", "r²SCAN": 0.0}, {"member": "cell 5, site 78", "note": "Its form is of a sort that usually isn't the lowest at this charge.", "r²SCAN": -2.0}, {"member": "cell 5, site 98", "note": "Its form is of a sort that usually isn't the lowest at this charge.", "r²SCAN": 0.0}, {"member": "cell 6, site 100", "note": "Its form is of a sort that usually isn't the lowest at this charge.", "r²SCAN": 0.0}, {"member": "cell 6, site 122", "note": "Its form is of a sort that usually isn't the lowest at this charge.", "r²SCAN": 0.0}, {"member": "cell 6, site 142", "note": "Its form is of a sort that usually isn't the lowest at this charge.", "r²SCAN": -1.0}, {"member": "cell 7, site 104", "note": "Its form is of a sort that usually isn't the lowest at this charge.", "r²SCAN": 0.0}, {"member": "cell 7, site 116", "note": "Its form is of a sort that usually isn't the lowest at this charge.", "r²SCAN": 0.0}, {"member": "cell 7, site 155", "note": "Its form is of a sort that usually isn't the lowest at this charge.", "r²SCAN": 0.0}, {"member": "cell 7, site 80", "note": "Its form leaves a lasting rearrangement of the film. Its form is of a sort that usually isn't the lowest at this charge.", "r²SCAN": 1.0}, {"member": "cell 8, site 108", "note": "Its form is of a sort that usually isn't the lowest at this charge.", "r²SCAN": -1.0}, {"member": "cell 8, site 142", "note": "Its form leaves a lasting rearrangement of the film. Its form is of a sort that usually isn't the lowest at this charge.", "r²SCAN": 0.0}, {"member": "cell 8, site 146", "note": "Its form leaves a lasting rearrangement of the film. Its form is of a sort that usually isn't the lowest at this charge.", "r²SCAN": 0.0}, {"member": "cell 8, site 94", "note": "Its form is of a sort that usually isn't the lowest at this charge.", "r²SCAN": 0.0}]}, {"quantity": "the change from the perfect film in the mean initial-state shift of the O other than a hydroxyl's within 4 Å of the defect at charge −1 (with two electrons trapped on metals), in eV", "methods_and_checks": ["Plane-wave PAW DFT in VASP 6.6.1, with the potentials In_d, Ga_d_GW, Zn, O and H, at 450 eV, in a periodic amorphous cell of about 72 metal atoms, made self-consistent at the one k-point (¼, ¼, ¼). Each run begins with a rough one in PBEsol, which in a charged cell gives a BRMIX warning, as it starts from neutral atoms. Every run is a single point at a structure that r²SCAN relaxed in our DFT code, in a cell that a learned potential had quenched. A defect's structure is a minimum from a search about one site. It needn't be the lowest there, nor its charge the stable one. The cell has one defect for about 100 O, and a uniform background cancels any charge. Its O are matched to the perfect film's by the least movement, which also names any vacant site, and a distance from the defect is from the nearest of that site and its H. r²SCAN and LAK are meta-GGAs, and HSE06 is a screened hybrid. A shift is a core electron's binding energy, as XPS sees it, less its element's mean in the perfect cell. An initial-state shift has no hole, and is that of the depth of r²SCAN's 1s level, for the metals too. A shift with the hole comes from the cost in total energy of taking an electron from one atom's O 1s, In 3d, Ga 2p or Zn 2p shell and out of the cell, while the valence electrons relax, without spin, and the atoms and the other core electrons are held. That cost less the 1s level's depth is set against its mean over eight O, or two atoms of that metal, drawn at random from the perfect cell, and the difference is added to the initial-state shift. A defect's cell is aligned with the perfect one on the levels of the half of the atoms that lie furthest from the defect. The atoms described are any hydroxyl's O, the nearest metal to any H on metal and, where electrons are trapped, the nearby metal or pair of metals whose spheres gain most s electrons in r²SCAN. Beside an H, those must also match the metals that hold the electrons in our DFT code. If that leaves no O or no metal, the most changed one is added, which is that within 4 Å whose 1s level the defect moves most, up or down. In, Ga and Zn count as bonded to O within 2.65, 2.35 and 2.5 Å, and to H within 2.45, 2.2 and 2.25, and H to O within 1.3. An initial-state shift can have the wrong sign beside a defect: in our first 450 or so defects, r²SCAN's hole added 0.4 to 1.0 eV at a hydroxyl, and took 0.3 to 1.0 eV from a metal with trapped electrons, 0.2 ± 0.1 from a hydride's metal and 0.1 ± 0.2 from an O beside a vacancy. Beside a charged defect that was alone, with no free carriers, the shifts would be roughly 0.2 eV higher for each positive charge and lower for each negative one, which can be 100% of them, and that isn't added. The few drawn atoms leave the zero of the shifts with a hole unsure by about 0.04 eV, or 8% of a shift of 0.5 eV. In five defects' cells, a cutoff of 600 eV or four k-points moved r²SCAN's shifts by at most 0.01 eV, or 2% of their mean size. Between gases, such shifts were within about 5% of those of PySCF with all electrons, though each metal had only two or three gases. No larger cell was tried, and no second code has repeated a film. Against hydroxyls' measured O 1s shifts in eight crystalline hydroxides and oxyhydroxides, r²SCAN's were 14% (0.16 eV) off on average, mostly too small, which passes our bar of 25%. LAK's and HSE06's were 12% off. In amorphous InGaZnO₄, ZnGa₂O₄ and ZnAl₂O₄, seven separations of O 1s from a metal's line, less the same in that metal's own oxide, were 92% (0.23 eV) off in r²SCAN, which misses that bar, though the sources themselves scatter by 0.1 to 0.3 eV. The shifts of metal–metal bonds in GaSe and InSe had the right sign and were 33% too small, but are too few for a test. No shift at a vacancy or a hydride was checked."], "members": [{"member": "cell 1, site 112", "note": "Its form is of a sort that in HSE06 is almost never as stable as charge +1, except in Ga-rich films with no In.", "r²SCAN": -0.1}, {"member": "cell 1, site 116", "note": "Its form leaves a lasting rearrangement of the film. Its form is of a sort that in HSE06 is almost never as stable as charge +1, except in Ga-rich films with no In."}, {"member": "cell 1, site 145", "note": "Its form leaves a lasting rearrangement of the film. Its form is of a sort that in HSE06 is almost never as stable as charge +1, except in Ga-rich films with no In.", "r²SCAN": -0.16}, {"member": "cell 1, site 87", "note": "Its form leaves a lasting rearrangement of the film. Its form is of a sort that in HSE06 is almost never as stable as charge +1, except in Ga-rich films with no In.", "r²SCAN": -0.16}, {"member": "cell 2, site 112", "note": "Its form is shallow in r²SCAN, and may ionise in a larger cell. Its form leaves a lasting rearrangement of the film. Its form is of a sort that in HSE06 is almost never as stable as charge +1, except in Ga-rich films with no In.", "r²SCAN": -0.09}, {"member": "cell 2, site 142", "note": "Its form leaves a lasting rearrangement of the film. Its form is of a sort that in HSE06 is almost never as stable as charge +1, except in Ga-rich films with no In.", "r²SCAN": 0.0}, {"member": "cell 2, site 167", "note": "Its form leaves a lasting rearrangement of the film. Its form lies over another that a wider search found at its site. Its form is of a sort that in HSE06 is almost never as stable as charge +1, except in Ga-rich films with no In.", "r²SCAN": -0.08}, {"member": "cell 2, site 85", "note": "Its form leaves a lasting rearrangement of the film. Its form lies over another that a wider search found at its site. Its form is of a sort that in HSE06 is almost never as stable as charge +1, except in Ga-rich films with no In.", "r²SCAN": 0.16}, {"member": "cell 3, site 119", "note": "Its form lies over another that a wider search found at its site. Its form is of a sort that in HSE06 is almost never as stable as charge +1, except in Ga-rich films with no In.", "r²SCAN": 0.05}, {"member": "cell 3, site 142", "note": "Its form is of a sort that in HSE06 is almost never as stable as charge +1, except in Ga-rich films with no In.", "r²SCAN": -0.03}, {"member": "cell 3, site 156", "note": "Its form is of a sort that in HSE06 is almost never as stable as charge +1, except in Ga-rich films with no In.", "r²SCAN": 0.04}, {"member": "cell 3, site 72", "note": "Its form is shallow in r²SCAN, and may ionise in a larger cell. Its form lies over another that a wider search found at its site. Its form is of a sort that in HSE06 is almost never as stable as charge +1, except in Ga-rich films with no In.", "r²SCAN": -0.06}, {"member": "cell 4, site 126", "note": "Its form is shallow in r²SCAN, and may ionise in a larger cell. Its form is of a sort that in HSE06 is almost never as stable as charge +1, except in Ga-rich films with no In.", "r²SCAN": -0.24}, {"member": "cell 4, site 130", "note": "Its form is shallow in r²SCAN, and may ionise in a larger cell. Its form is of a sort that in HSE06 is almost never as stable as charge +1, except in Ga-rich films with no In.", "r²SCAN": -0.03}, {"member": "cell 4, site 145", "note": "Its form is shallow in r²SCAN, and may ionise in a larger cell. Its form is of a sort that in HSE06 is almost never as stable as charge +1, except in Ga-rich films with no In.", "r²SCAN": 0.06}, {"member": "cell 4, site 157", "note": "Its form is of a sort that in HSE06 is almost never as stable as charge +1, except in Ga-rich films with no In."}, {"member": "cell 5, site 123", "note": "Its form leaves a lasting rearrangement of the film. Its form is of a sort that in HSE06 is almost never as stable as charge +1, except in Ga-rich films with no In."}, {"member": "cell 5, site 165", "note": "Its form leaves a lasting rearrangement of the film. Its form is of a sort that in HSE06 is almost never as stable as charge +1, except in Ga-rich films with no In.", "r²SCAN": 0.05}, {"member": "cell 5, site 78", "note": "Its form is of a sort that in HSE06 is almost never as stable as charge +1, except in Ga-rich films with no In.", "r²SCAN": -0.02}, {"member": "cell 5, site 98", "note": "Its form is of a sort that in HSE06 is almost never as stable as charge +1, except in Ga-rich films with no In."}, {"member": "cell 6, site 100", "note": "Its form is of a sort that in HSE06 is almost never as stable as charge +1, except in Ga-rich films with no In.", "r²SCAN": 0.03}, {"member": "cell 6, site 122", "note": "Its form lies over another that a wider search found at its site. Its form is of a sort that in HSE06 is almost never as stable as charge +1, except in Ga-rich films with no In.", "r²SCAN": -0.04}, {"member": "cell 6, site 122, from a search of the whole cell", "note": "Its form is of a sort that in HSE06 is almost never as stable as charge +1, except in Ga-rich films with no In.", "r²SCAN": 0.0}, {"member": "cell 6, site 134", "note": "Its form is of a sort that in HSE06 is almost never as stable as charge +1, except in Ga-rich films with no In."}, {"member": "cell 6, site 142", "note": "Its form leaves a lasting rearrangement of the film. Its form is of a sort that in HSE06 is almost never as stable as charge +1, except in Ga-rich films with no In.", "r²SCAN": -0.07}, {"member": "cell 7, site 104", "note": "Its form is of a sort that in HSE06 is almost never as stable as charge +1, except in Ga-rich films with no In.", "r²SCAN": -0.02}, {"member": "cell 7, site 116", "note": "Its form is of a sort that in HSE06 is almost never as stable as charge +1, except in Ga-rich films with no In.", "r²SCAN": 0.0}, {"member": "cell 7, site 155", "note": "Its form is of a sort that in HSE06 is almost never as stable as charge +1, except in Ga-rich films with no In."}, {"member": "cell 7, site 80", "note": "Its form lies over another that a wider search found at its site. Its form is of a sort that in HSE06 is almost never as stable as charge +1, except in Ga-rich films with no In.", "r²SCAN": -0.01}, {"member": "cell 8, site 108", "note": "Its form leaves a lasting rearrangement of the film. Its form is of a sort that in HSE06 is almost never as stable as charge +1, except in Ga-rich films with no In.", "r²SCAN": -0.13}, {"member": "cell 8, site 142", "note": "Its form leaves a lasting rearrangement of the film. Its form is of a sort that in HSE06 is almost never as stable as charge +1, except in Ga-rich films with no In.", "r²SCAN": -0.14}, {"member": "cell 8, site 146", "note": "Its form lies over another that a wider search found at its site. Its form is of a sort that in HSE06 is almost never as stable as charge +1, except in Ga-rich films with no In.", "r²SCAN": -0.02}, {"member": "cell 8, site 94", "note": "Its form leaves a lasting rearrangement of the film. Its form lies over another that a wider search found at its site. Its form is of a sort that in HSE06 is almost never as stable as charge +1, except in Ga-rich films with no In.", "r²SCAN": 0.14}]}, {"quantity": "the change from the perfect film in the number of the cell's O other than a hydroxyl's with an initial-state shift of over +0.8 eV at charge −1 (with two electrons trapped on metals)", "methods_and_checks": ["Plane-wave PAW DFT in VASP 6.6.1, with the potentials In_d, Ga_d_GW, Zn, O and H, at 450 eV, in a periodic amorphous cell of about 72 metal atoms, made self-consistent at the one k-point (¼, ¼, ¼). Each run begins with a rough one in PBEsol, which in a charged cell gives a BRMIX warning, as it starts from neutral atoms. Every run is a single point at a structure that r²SCAN relaxed in our DFT code, in a cell that a learned potential had quenched. A defect's structure is a minimum from a search about one site. It needn't be the lowest there, nor its charge the stable one. The cell has one defect for about 100 O, and a uniform background cancels any charge. Its O are matched to the perfect film's by the least movement, which also names any vacant site, and a distance from the defect is from the nearest of that site and its H. r²SCAN and LAK are meta-GGAs, and HSE06 is a screened hybrid. A shift is a core electron's binding energy, as XPS sees it, less its element's mean in the perfect cell. An initial-state shift has no hole, and is that of the depth of r²SCAN's 1s level, for the metals too. A shift with the hole comes from the cost in total energy of taking an electron from one atom's O 1s, In 3d, Ga 2p or Zn 2p shell and out of the cell, while the valence electrons relax, without spin, and the atoms and the other core electrons are held. That cost less the 1s level's depth is set against its mean over eight O, or two atoms of that metal, drawn at random from the perfect cell, and the difference is added to the initial-state shift. A defect's cell is aligned with the perfect one on the levels of the half of the atoms that lie furthest from the defect. The atoms described are any hydroxyl's O, the nearest metal to any H on metal and, where electrons are trapped, the nearby metal or pair of metals whose spheres gain most s electrons in r²SCAN. Beside an H, those must also match the metals that hold the electrons in our DFT code. If that leaves no O or no metal, the most changed one is added, which is that within 4 Å whose 1s level the defect moves most, up or down. In, Ga and Zn count as bonded to O within 2.65, 2.35 and 2.5 Å, and to H within 2.45, 2.2 and 2.25, and H to O within 1.3. An initial-state shift can have the wrong sign beside a defect: in our first 450 or so defects, r²SCAN's hole added 0.4 to 1.0 eV at a hydroxyl, and took 0.3 to 1.0 eV from a metal with trapped electrons, 0.2 ± 0.1 from a hydride's metal and 0.1 ± 0.2 from an O beside a vacancy. Beside a charged defect that was alone, with no free carriers, the shifts would be roughly 0.2 eV higher for each positive charge and lower for each negative one, which can be 100% of them, and that isn't added. The few drawn atoms leave the zero of the shifts with a hole unsure by about 0.04 eV, or 8% of a shift of 0.5 eV. In five defects' cells, a cutoff of 600 eV or four k-points moved r²SCAN's shifts by at most 0.01 eV, or 2% of their mean size. Between gases, such shifts were within about 5% of those of PySCF with all electrons, though each metal had only two or three gases. No larger cell was tried, and no second code has repeated a film. Against hydroxyls' measured O 1s shifts in eight crystalline hydroxides and oxyhydroxides, r²SCAN's were 14% (0.16 eV) off on average, mostly too small, which passes our bar of 25%. LAK's and HSE06's were 12% off. In amorphous InGaZnO₄, ZnGa₂O₄ and ZnAl₂O₄, seven separations of O 1s from a metal's line, less the same in that metal's own oxide, were 92% (0.23 eV) off in r²SCAN, which misses that bar, though the sources themselves scatter by 0.1 to 0.3 eV. The shifts of metal–metal bonds in GaSe and InSe had the right sign and were 33% too small, but are too few for a test. No shift at a vacancy or a hydride was checked."], "members": [{"member": "cell 1, site 112", "note": "Its form is of a sort that in HSE06 is almost never as stable as charge +1, except in Ga-rich films with no In.", "r²SCAN": -2.0}, {"member": "cell 1, site 116", "note": "Its form leaves a lasting rearrangement of the film. Its form is of a sort that in HSE06 is almost never as stable as charge +1, except in Ga-rich films with no In.", "r²SCAN": 0.0}, {"member": "cell 1, site 145", "note": "Its form leaves a lasting rearrangement of the film. Its form is of a sort that in HSE06 is almost never as stable as charge +1, except in Ga-rich films with no In.", "r²SCAN": 1.0}, {"member": "cell 1, site 87", "note": "Its form leaves a lasting rearrangement of the film. Its form is of a sort that in HSE06 is almost never as stable as charge +1, except in Ga-rich films with no In.", "r²SCAN": 0.0}, {"member": "cell 2, site 112", "note": "Its form is shallow in r²SCAN, and may ionise in a larger cell. Its form leaves a lasting rearrangement of the film. Its form is of a sort that in HSE06 is almost never as stable as charge +1, except in Ga-rich films with no In.", "r²SCAN": -1.0}, {"member": "cell 2, site 142", "note": "Its form leaves a lasting rearrangement of the film. Its form is of a sort that in HSE06 is almost never as stable as charge +1, except in Ga-rich films with no In.", "r²SCAN": -1.0}, {"member": "cell 2, site 167", "note": "Its form leaves a lasting rearrangement of the film. Its form lies over another that a wider search found at its site. Its form is of a sort that in HSE06 is almost never as stable as charge +1, except in Ga-rich films with no In.", "r²SCAN": 0.0}, {"member": "cell 2, site 85", "note": "Its form leaves a lasting rearrangement of the film. Its form lies over another that a wider search found at its site. Its form is of a sort that in HSE06 is almost never as stable as charge +1, except in Ga-rich films with no In.", "r²SCAN": 0.0}, {"member": "cell 3, site 119", "note": "Its form lies over another that a wider search found at its site. Its form is of a sort that in HSE06 is almost never as stable as charge +1, except in Ga-rich films with no In.", "r²SCAN": 0.0}, {"member": "cell 3, site 142", "note": "Its form is of a sort that in HSE06 is almost never as stable as charge +1, except in Ga-rich films with no In.", "r²SCAN": 0.0}, {"member": "cell 3, site 156", "note": "Its form is of a sort that in HSE06 is almost never as stable as charge +1, except in Ga-rich films with no In.", "r²SCAN": 0.0}, {"member": "cell 3, site 72", "note": "Its form is shallow in r²SCAN, and may ionise in a larger cell. Its form lies over another that a wider search found at its site. Its form is of a sort that in HSE06 is almost never as stable as charge +1, except in Ga-rich films with no In.", "r²SCAN": 0.0}, {"member": "cell 4, site 126", "note": "Its form is shallow in r²SCAN, and may ionise in a larger cell. Its form is of a sort that in HSE06 is almost never as stable as charge +1, except in Ga-rich films with no In.", "r²SCAN": 0.0}, {"member": "cell 4, site 130", "note": "Its form is shallow in r²SCAN, and may ionise in a larger cell. Its form is of a sort that in HSE06 is almost never as stable as charge +1, except in Ga-rich films with no In.", "r²SCAN": 1.0}, {"member": "cell 4, site 145", "note": "Its form is shallow in r²SCAN, and may ionise in a larger cell. Its form is of a sort that in HSE06 is almost never as stable as charge +1, except in Ga-rich films with no In.", "r²SCAN": 0.0}, {"member": "cell 4, site 157", "note": "Its form is of a sort that in HSE06 is almost never as stable as charge +1, except in Ga-rich films with no In.", "r²SCAN": 0.0}, {"member": "cell 5, site 123", "note": "Its form leaves a lasting rearrangement of the film. Its form is of a sort that in HSE06 is almost never as stable as charge +1, except in Ga-rich films with no In.", "r²SCAN": -1.0}, {"member": "cell 5, site 165", "note": "Its form leaves a lasting rearrangement of the film. Its form is of a sort that in HSE06 is almost never as stable as charge +1, except in Ga-rich films with no In.", "r²SCAN": 2.0}, {"member": "cell 5, site 78", "note": "Its form is of a sort that in HSE06 is almost never as stable as charge +1, except in Ga-rich films with no In.", "r²SCAN": 0.0}, {"member": "cell 5, site 98", "note": "Its form is of a sort that in HSE06 is almost never as stable as charge +1, except in Ga-rich films with no In.", "r²SCAN": 0.0}, {"member": "cell 6, site 100", "note": "Its form is of a sort that in HSE06 is almost never as stable as charge +1, except in Ga-rich films with no In.", "r²SCAN": 0.0}, {"member": "cell 6, site 122", "note": "Its form lies over another that a wider search found at its site. Its form is of a sort that in HSE06 is almost never as stable as charge +1, except in Ga-rich films with no In.", "r²SCAN": 0.0}, {"member": "cell 6, site 122, from a search of the whole cell", "note": "Its form is of a sort that in HSE06 is almost never as stable as charge +1, except in Ga-rich films with no In.", "r²SCAN": -1.0}, {"member": "cell 6, site 134", "note": "Its form is of a sort that in HSE06 is almost never as stable as charge +1, except in Ga-rich films with no In.", "r²SCAN": 0.0}, {"member": "cell 6, site 142", "note": "Its form leaves a lasting rearrangement of the film. Its form is of a sort that in HSE06 is almost never as stable as charge +1, except in Ga-rich films with no In.", "r²SCAN": 0.0}, {"member": "cell 7, site 104", "note": "Its form is of a sort that in HSE06 is almost never as stable as charge +1, except in Ga-rich films with no In.", "r²SCAN": 1.0}, {"member": "cell 7, site 116", "note": "Its form is of a sort that in HSE06 is almost never as stable as charge +1, except in Ga-rich films with no In.", "r²SCAN": 1.0}, {"member": "cell 7, site 155", "note": "Its form is of a sort that in HSE06 is almost never as stable as charge +1, except in Ga-rich films with no In.", "r²SCAN": 0.0}, {"member": "cell 7, site 80", "note": "Its form lies over another that a wider search found at its site. Its form is of a sort that in HSE06 is almost never as stable as charge +1, except in Ga-rich films with no In.", "r²SCAN": -1.0}, {"member": "cell 8, site 108", "note": "Its form leaves a lasting rearrangement of the film. Its form is of a sort that in HSE06 is almost never as stable as charge +1, except in Ga-rich films with no In.", "r²SCAN": -1.0}, {"member": "cell 8, site 142", "note": "Its form leaves a lasting rearrangement of the film. Its form is of a sort that in HSE06 is almost never as stable as charge +1, except in Ga-rich films with no In.", "r²SCAN": 1.0}, {"member": "cell 8, site 146", "note": "Its form lies over another that a wider search found at its site. Its form is of a sort that in HSE06 is almost never as stable as charge +1, except in Ga-rich films with no In.", "r²SCAN": 2.0}, {"member": "cell 8, site 94", "note": "Its form leaves a lasting rearrangement of the film. Its form lies over another that a wider search found at its site. Its form is of a sort that in HSE06 is almost never as stable as charge +1, except in Ga-rich films with no In.", "r²SCAN": 0.0}]}, {"quantity": "the change from the perfect film in the mean initial-state shift of the O other than a hydroxyl's within 4 Å of the defect at charge +1, in eV", "methods_and_checks": ["Plane-wave PAW DFT in VASP 6.6.1, with the potentials In_d, Ga_d_GW, Zn, O and H, at 450 eV, in a periodic amorphous cell of about 72 metal atoms, made self-consistent at the one k-point (¼, ¼, ¼). Each run begins with a rough one in PBEsol, which in a charged cell gives a BRMIX warning, as it starts from neutral atoms. Every run is a single point at a structure that r²SCAN relaxed in our DFT code, in a cell that a learned potential had quenched. A defect's structure is a minimum from a search about one site. It needn't be the lowest there, nor its charge the stable one. The cell has one defect for about 100 O, and a uniform background cancels any charge. Its O are matched to the perfect film's by the least movement, which also names any vacant site, and a distance from the defect is from the nearest of that site and its H. r²SCAN and LAK are meta-GGAs, and HSE06 is a screened hybrid. A shift is a core electron's binding energy, as XPS sees it, less its element's mean in the perfect cell. An initial-state shift has no hole, and is that of the depth of r²SCAN's 1s level, for the metals too. A shift with the hole comes from the cost in total energy of taking an electron from one atom's O 1s, In 3d, Ga 2p or Zn 2p shell and out of the cell, while the valence electrons relax, without spin, and the atoms and the other core electrons are held. That cost less the 1s level's depth is set against its mean over eight O, or two atoms of that metal, drawn at random from the perfect cell, and the difference is added to the initial-state shift. A defect's cell is aligned with the perfect one on the levels of the half of the atoms that lie furthest from the defect. The atoms described are any hydroxyl's O, the nearest metal to any H on metal and, where electrons are trapped, the nearby metal or pair of metals whose spheres gain most s electrons in r²SCAN. Beside an H, those must also match the metals that hold the electrons in our DFT code. If that leaves no O or no metal, the most changed one is added, which is that within 4 Å whose 1s level the defect moves most, up or down. In, Ga and Zn count as bonded to O within 2.65, 2.35 and 2.5 Å, and to H within 2.45, 2.2 and 2.25, and H to O within 1.3. An initial-state shift can have the wrong sign beside a defect: in our first 450 or so defects, r²SCAN's hole added 0.4 to 1.0 eV at a hydroxyl, and took 0.3 to 1.0 eV from a metal with trapped electrons, 0.2 ± 0.1 from a hydride's metal and 0.1 ± 0.2 from an O beside a vacancy. Beside a charged defect that was alone, with no free carriers, the shifts would be roughly 0.2 eV higher for each positive charge and lower for each negative one, which can be 100% of them, and that isn't added. The few drawn atoms leave the zero of the shifts with a hole unsure by about 0.04 eV, or 8% of a shift of 0.5 eV. In five defects' cells, a cutoff of 600 eV or four k-points moved r²SCAN's shifts by at most 0.01 eV, or 2% of their mean size. Between gases, such shifts were within about 5% of those of PySCF with all electrons, though each metal had only two or three gases. No larger cell was tried, and no second code has repeated a film. Against hydroxyls' measured O 1s shifts in eight crystalline hydroxides and oxyhydroxides, r²SCAN's were 14% (0.16 eV) off on average, mostly too small, which passes our bar of 25%. LAK's and HSE06's were 12% off. In amorphous InGaZnO₄, ZnGa₂O₄ and ZnAl₂O₄, seven separations of O 1s from a metal's line, less the same in that metal's own oxide, were 92% (0.23 eV) off in r²SCAN, which misses that bar, though the sources themselves scatter by 0.1 to 0.3 eV. The shifts of metal–metal bonds in GaSe and InSe had the right sign and were 33% too small, but are too few for a test. No shift at a vacancy or a hydride was checked."], "members": [{"member": "cell 1, site 112", "r²SCAN": 0.08}, {"member": "cell 1, site 116", "r²SCAN": 0.22}, {"member": "cell 1, site 145"}, {"member": "cell 1, site 87", "note": "Its form lies over another that a wider search found at its site.", "r²SCAN": 0.16}, {"member": "cell 1, site 87, from a later search", "note": "Its form leaves a lasting rearrangement of the film.", "r²SCAN": -0.08}, {"member": "cell 2, site 112", "note": "Its form lies over another that a wider search found at its site.", "r²SCAN": 0.13}, {"member": "cell 2, site 142", "r²SCAN": -0.02}, {"member": "cell 2, site 167", "r²SCAN": 0.14}, {"member": "cell 2, site 85", "r²SCAN": 0.21}, {"member": "cell 3, site 119", "r²SCAN": 0.06}, {"member": "cell 3, site 142", "r²SCAN": 0.11}, {"member": "cell 3, site 156", "r²SCAN": 0.16}, {"member": "cell 3, site 72", "r²SCAN": 0.1}, {"member": "cell 4, site 126", "note": "Its form lies over another that a wider search found at its site."}, {"member": "cell 4, site 126, from a later search", "r²SCAN": 0.05}, {"member": "cell 4, site 130", "r²SCAN": 0.06}, {"member": "cell 4, site 145", "r²SCAN": 0.22}, {"member": "cell 4, site 157", "r²SCAN": 0.09}, {"member": "cell 5, site 123", "r²SCAN": 0.03}, {"member": "cell 5, site 165", "note": "Its form lies over another that a wider search found at its site."}, {"member": "cell 5, site 165, from a later search", "r²SCAN": 0.11}, {"member": "cell 5, site 78", "r²SCAN": 0.13}, {"member": "cell 5, site 98", "r²SCAN": 0.07}, {"member": "cell 6, site 100", "r²SCAN": 0.17}, {"member": "cell 6, site 122", "note": "Its form leaves a lasting rearrangement of the film.", "r²SCAN": 0.11}, {"member": "cell 6, site 134", "r²SCAN": 0.1}, {"member": "cell 6, site 142", "note": "Its form leaves a lasting rearrangement of the film.", "r²SCAN": 0.09}, {"member": "cell 7, site 104", "r²SCAN": 0.21}, {"member": "cell 7, site 116", "r²SCAN": 0.13}, {"member": "cell 7, site 155", "r²SCAN": 0.11}, {"member": "cell 7, site 80", "r²SCAN": 0.21}, {"member": "cell 8, site 108", "note": "Its form leaves a lasting rearrangement of the film.", "r²SCAN": 0.07}, {"member": "cell 8, site 142", "r²SCAN": 0.06}, {"member": "cell 8, site 146"}, {"member": "cell 8, site 94", "r²SCAN": 0.26}]}, {"quantity": "the change from the perfect film in the number of the cell's O other than a hydroxyl's with an initial-state shift of over +0.8 eV at charge +1", "methods_and_checks": ["Plane-wave PAW DFT in VASP 6.6.1, with the potentials In_d, Ga_d_GW, Zn, O and H, at 450 eV, in a periodic amorphous cell of about 72 metal atoms, made self-consistent at the one k-point (¼, ¼, ¼). Each run begins with a rough one in PBEsol, which in a charged cell gives a BRMIX warning, as it starts from neutral atoms. Every run is a single point at a structure that r²SCAN relaxed in our DFT code, in a cell that a learned potential had quenched. A defect's structure is a minimum from a search about one site. It needn't be the lowest there, nor its charge the stable one. The cell has one defect for about 100 O, and a uniform background cancels any charge. Its O are matched to the perfect film's by the least movement, which also names any vacant site, and a distance from the defect is from the nearest of that site and its H. r²SCAN and LAK are meta-GGAs, and HSE06 is a screened hybrid. A shift is a core electron's binding energy, as XPS sees it, less its element's mean in the perfect cell. An initial-state shift has no hole, and is that of the depth of r²SCAN's 1s level, for the metals too. A shift with the hole comes from the cost in total energy of taking an electron from one atom's O 1s, In 3d, Ga 2p or Zn 2p shell and out of the cell, while the valence electrons relax, without spin, and the atoms and the other core electrons are held. That cost less the 1s level's depth is set against its mean over eight O, or two atoms of that metal, drawn at random from the perfect cell, and the difference is added to the initial-state shift. A defect's cell is aligned with the perfect one on the levels of the half of the atoms that lie furthest from the defect. The atoms described are any hydroxyl's O, the nearest metal to any H on metal and, where electrons are trapped, the nearby metal or pair of metals whose spheres gain most s electrons in r²SCAN. Beside an H, those must also match the metals that hold the electrons in our DFT code. If that leaves no O or no metal, the most changed one is added, which is that within 4 Å whose 1s level the defect moves most, up or down. In, Ga and Zn count as bonded to O within 2.65, 2.35 and 2.5 Å, and to H within 2.45, 2.2 and 2.25, and H to O within 1.3. An initial-state shift can have the wrong sign beside a defect: in our first 450 or so defects, r²SCAN's hole added 0.4 to 1.0 eV at a hydroxyl, and took 0.3 to 1.0 eV from a metal with trapped electrons, 0.2 ± 0.1 from a hydride's metal and 0.1 ± 0.2 from an O beside a vacancy. Beside a charged defect that was alone, with no free carriers, the shifts would be roughly 0.2 eV higher for each positive charge and lower for each negative one, which can be 100% of them, and that isn't added. The few drawn atoms leave the zero of the shifts with a hole unsure by about 0.04 eV, or 8% of a shift of 0.5 eV. In five defects' cells, a cutoff of 600 eV or four k-points moved r²SCAN's shifts by at most 0.01 eV, or 2% of their mean size. Between gases, such shifts were within about 5% of those of PySCF with all electrons, though each metal had only two or three gases. No larger cell was tried, and no second code has repeated a film. Against hydroxyls' measured O 1s shifts in eight crystalline hydroxides and oxyhydroxides, r²SCAN's were 14% (0.16 eV) off on average, mostly too small, which passes our bar of 25%. LAK's and HSE06's were 12% off. In amorphous InGaZnO₄, ZnGa₂O₄ and ZnAl₂O₄, seven separations of O 1s from a metal's line, less the same in that metal's own oxide, were 92% (0.23 eV) off in r²SCAN, which misses that bar, though the sources themselves scatter by 0.1 to 0.3 eV. The shifts of metal–metal bonds in GaSe and InSe had the right sign and were 33% too small, but are too few for a test. No shift at a vacancy or a hydride was checked."], "members": [{"member": "cell 1, site 112", "r²SCAN": 0.0}, {"member": "cell 1, site 116", "r²SCAN": 0.0}, {"member": "cell 1, site 145", "r²SCAN": 1.0}, {"member": "cell 1, site 87", "note": "Its form lies over another that a wider search found at its site.", "r²SCAN": 1.0}, {"member": "cell 1, site 87, from a later search", "note": "Its form leaves a lasting rearrangement of the film.", "r²SCAN": 0.0}, {"member": "cell 2, site 112", "note": "Its form lies over another that a wider search found at its site.", "r²SCAN": 1.0}, {"member": "cell 2, site 142", "r²SCAN": 0.0}, {"member": "cell 2, site 167", "r²SCAN": 1.0}, {"member": "cell 2, site 85", "r²SCAN": 0.0}, {"member": "cell 3, site 119", "r²SCAN": 0.0}, {"member": "cell 3, site 142", "r²SCAN": 0.0}, {"member": "cell 3, site 156", "r²SCAN": 1.0}, {"member": "cell 3, site 72", "r²SCAN": 0.0}, {"member": "cell 4, site 126", "note": "Its form lies over another that a wider search found at its site.", "r²SCAN": 2.0}, {"member": "cell 4, site 126, from a later search", "r²SCAN": 1.0}, {"member": "cell 4, site 130", "r²SCAN": 0.0}, {"member": "cell 4, site 145", "r²SCAN": 1.0}, {"member": "cell 4, site 157", "r²SCAN": 0.0}, {"member": "cell 5, site 123", "r²SCAN": 1.0}, {"member": "cell 5, site 165", "note": "Its form lies over another that a wider search found at its site.", "r²SCAN": 0.0}, {"member": "cell 5, site 165, from a later search", "r²SCAN": 1.0}, {"member": "cell 5, site 78", "r²SCAN": 1.0}, {"member": "cell 5, site 98", "r²SCAN": 0.0}, {"member": "cell 6, site 100", "r²SCAN": 1.0}, {"member": "cell 6, site 122", "note": "Its form leaves a lasting rearrangement of the film.", "r²SCAN": 0.0}, {"member": "cell 6, site 134", "r²SCAN": 0.0}, {"member": "cell 6, site 142", "note": "Its form leaves a lasting rearrangement of the film.", "r²SCAN": 0.0}, {"member": "cell 7, site 104", "r²SCAN": 1.0}, {"member": "cell 7, site 116", "r²SCAN": 1.0}, {"member": "cell 7, site 155", "r²SCAN": 1.0}, {"member": "cell 7, site 80", "r²SCAN": 1.0}, {"member": "cell 8, site 108", "note": "Its form leaves a lasting rearrangement of the film.", "r²SCAN": 0.0}, {"member": "cell 8, site 142", "r²SCAN": 1.0}, {"member": "cell 8, site 146", "r²SCAN": 0.0}, {"member": "cell 8, site 94", "r²SCAN": 0.0}]}, {"quantity": "the Ga 2p shift of the nearest metal to an H on metal at charge −1, with the hole, in eV", "methods_and_checks": ["Plane-wave PAW DFT in VASP 6.6.1, with the potentials In_d, Ga_d_GW, Zn, O and H, at 450 eV, in a periodic amorphous cell of about 72 metal atoms, made self-consistent at the one k-point (¼, ¼, ¼). Each run begins with a rough one in PBEsol, which in a charged cell gives a BRMIX warning, as it starts from neutral atoms. Every run is a single point at a structure that r²SCAN relaxed in our DFT code, in a cell that a learned potential had quenched. A defect's structure is a minimum from a search about one site. It needn't be the lowest there, nor its charge the stable one. The cell has one defect for about 100 O, and a uniform background cancels any charge. Its O are matched to the perfect film's by the least movement, which also names any vacant site, and a distance from the defect is from the nearest of that site and its H. r²SCAN and LAK are meta-GGAs, and HSE06 is a screened hybrid. A shift is a core electron's binding energy, as XPS sees it, less its element's mean in the perfect cell. An initial-state shift has no hole, and is that of the depth of r²SCAN's 1s level, for the metals too. A shift with the hole comes from the cost in total energy of taking an electron from one atom's O 1s, In 3d, Ga 2p or Zn 2p shell and out of the cell, while the valence electrons relax, without spin, and the atoms and the other core electrons are held. That cost less the 1s level's depth is set against its mean over eight O, or two atoms of that metal, drawn at random from the perfect cell, and the difference is added to the initial-state shift. A defect's cell is aligned with the perfect one on the levels of the half of the atoms that lie furthest from the defect. The atoms described are any hydroxyl's O, the nearest metal to any H on metal and, where electrons are trapped, the nearby metal or pair of metals whose spheres gain most s electrons in r²SCAN. Beside an H, those must also match the metals that hold the electrons in our DFT code. If that leaves no O or no metal, the most changed one is added, which is that within 4 Å whose 1s level the defect moves most, up or down. In, Ga and Zn count as bonded to O within 2.65, 2.35 and 2.5 Å, and to H within 2.45, 2.2 and 2.25, and H to O within 1.3. An initial-state shift can have the wrong sign beside a defect: in our first 450 or so defects, r²SCAN's hole added 0.4 to 1.0 eV at a hydroxyl, and took 0.3 to 1.0 eV from a metal with trapped electrons, 0.2 ± 0.1 from a hydride's metal and 0.1 ± 0.2 from an O beside a vacancy. Beside a charged defect that was alone, with no free carriers, the shifts would be roughly 0.2 eV higher for each positive charge and lower for each negative one, which can be 100% of them, and that isn't added. The few drawn atoms leave the zero of the shifts with a hole unsure by about 0.04 eV, or 8% of a shift of 0.5 eV. In five defects' cells, a cutoff of 600 eV or four k-points moved r²SCAN's shifts by at most 0.01 eV, or 2% of their mean size. Between gases, such shifts were within about 5% of those of PySCF with all electrons, though each metal had only two or three gases. No larger cell was tried, and no second code has repeated a film. Against hydroxyls' measured O 1s shifts in eight crystalline hydroxides and oxyhydroxides, r²SCAN's were 14% (0.16 eV) off on average, mostly too small, which passes our bar of 25%. LAK's and HSE06's were 12% off. In amorphous InGaZnO₄, ZnGa₂O₄ and ZnAl₂O₄, seven separations of O 1s from a metal's line, less the same in that metal's own oxide, were 92% (0.23 eV) off in r²SCAN, which misses that bar, though the sources themselves scatter by 0.1 to 0.3 eV. The shifts of metal–metal bonds in GaSe and InSe had the right sign and were 33% too small, but are too few for a test. No shift at a vacancy or a hydride was checked."], "members": [{"note": "Its form is of a sort that usually isn't the lowest at this charge.", "r²SCAN": -0.72, "LAK": -0.74, "HSE06": -0.78}, {"note": "Its form lies over another that a wider search found at its site. Its form is of a sort that usually isn't the lowest at this charge.", "LAK": -0.08}, {"member": "cell 2, site 85, Ga 32 (3 O and 1 H)", "note": "Its form leaves a lasting rearrangement of the film. Its form is of a sort that usually isn't the lowest at this charge.", "r²SCAN": 0.09, "LAK": 0.08, "HSE06": 0.07}, {"member": "cell 3, site 156, Ga 39 (4 O and 1 H)", "note": "Its form is of a sort that usually isn't the lowest at this charge.", "r²SCAN": -0.23, "LAK": -0.22, "HSE06": -0.23}, {"member": "cell 5, site 123, Ga 35 (5 O and 1 H)", "note": "Its form is of a sort that usually isn't the lowest at this charge.", "r²SCAN": -0.27, "LAK": -0.23, "HSE06": -0.29}, {"member": "cell 5, site 165, Ga 29 (3 O and 1 H)", "note": "Its form leaves a lasting rearrangement of the film. Its form is of a sort that usually isn't the lowest at this charge.", "r²SCAN": -0.52, "LAK": -0.5, "HSE06": -0.57}, {"member": "cell 5, site 78, Ga 28 (4 O and 1 H)", "note": "Its form is of a sort that usually isn't the lowest at this charge.", "r²SCAN": -0.35, "LAK": -0.32, "HSE06": -0.39}, {"member": "cell 6, site 100, Ga 38 (4 O and 1 H)", "note": "Its form is of a sort that usually isn't the lowest at this charge.", "r²SCAN": -0.6, "HSE06": -0.62}, {"member": "cell 6, site 122, Ga 13 (3 O and 1 H)", "note": "Its form is of a sort that usually isn't the lowest at this charge.", "LAK": -0.13, "HSE06": -0.14}, {"member": "cell 7, site 104, Ga 32 (4 O and 1 H)", "note": "Its form is of a sort that usually isn't the lowest at this charge.", "r²SCAN": -0.46, "LAK": -0.45, "HSE06": -0.48}, {"member": "cell 8, site 142, Ga 24 (4 O and 1 H)", "note": "Its form leaves a lasting rearrangement of the film. Its form is of a sort that usually isn't the lowest at this charge.", "r²SCAN": 0.02, "LAK": 0.02, "HSE06": 0.05}, {"member": "cell 8, site 94, Ga 47 (3 O and 1 H)", "note": "Its form is of a sort that usually isn't the lowest at this charge.", "r²SCAN": -0.07, "LAK": -0.09, "HSE06": -0.07}]}, {"quantity": "the Ga 2p shift of a metal with a share of the trapped electrons at charge −1 (with two electrons trapped on metals), with the hole, in eV", "methods_and_checks": ["Plane-wave PAW DFT in VASP 6.6.1, with the potentials In_d, Ga_d_GW, Zn, O and H, at 450 eV, in a periodic amorphous cell of about 72 metal atoms, made self-consistent at the one k-point (¼, ¼, ¼). Each run begins with a rough one in PBEsol, which in a charged cell gives a BRMIX warning, as it starts from neutral atoms. Every run is a single point at a structure that r²SCAN relaxed in our DFT code, in a cell that a learned potential had quenched. A defect's structure is a minimum from a search about one site. It needn't be the lowest there, nor its charge the stable one. The cell has one defect for about 100 O, and a uniform background cancels any charge. Its O are matched to the perfect film's by the least movement, which also names any vacant site, and a distance from the defect is from the nearest of that site and its H. r²SCAN and LAK are meta-GGAs, and HSE06 is a screened hybrid. A shift is a core electron's binding energy, as XPS sees it, less its element's mean in the perfect cell. An initial-state shift has no hole, and is that of the depth of r²SCAN's 1s level, for the metals too. A shift with the hole comes from the cost in total energy of taking an electron from one atom's O 1s, In 3d, Ga 2p or Zn 2p shell and out of the cell, while the valence electrons relax, without spin, and the atoms and the other core electrons are held. That cost less the 1s level's depth is set against its mean over eight O, or two atoms of that metal, drawn at random from the perfect cell, and the difference is added to the initial-state shift. A defect's cell is aligned with the perfect one on the levels of the half of the atoms that lie furthest from the defect. The atoms described are any hydroxyl's O, the nearest metal to any H on metal and, where electrons are trapped, the nearby metal or pair of metals whose spheres gain most s electrons in r²SCAN. Beside an H, those must also match the metals that hold the electrons in our DFT code. If that leaves no O or no metal, the most changed one is added, which is that within 4 Å whose 1s level the defect moves most, up or down. In, Ga and Zn count as bonded to O within 2.65, 2.35 and 2.5 Å, and to H within 2.45, 2.2 and 2.25, and H to O within 1.3. An initial-state shift can have the wrong sign beside a defect: in our first 450 or so defects, r²SCAN's hole added 0.4 to 1.0 eV at a hydroxyl, and took 0.3 to 1.0 eV from a metal with trapped electrons, 0.2 ± 0.1 from a hydride's metal and 0.1 ± 0.2 from an O beside a vacancy. Beside a charged defect that was alone, with no free carriers, the shifts would be roughly 0.2 eV higher for each positive charge and lower for each negative one, which can be 100% of them, and that isn't added. The few drawn atoms leave the zero of the shifts with a hole unsure by about 0.04 eV, or 8% of a shift of 0.5 eV. In five defects' cells, a cutoff of 600 eV or four k-points moved r²SCAN's shifts by at most 0.01 eV, or 2% of their mean size. Between gases, such shifts were within about 5% of those of PySCF with all electrons, though each metal had only two or three gases. No larger cell was tried, and no second code has repeated a film. Against hydroxyls' measured O 1s shifts in eight crystalline hydroxides and oxyhydroxides, r²SCAN's were 14% (0.16 eV) off on average, mostly too small, which passes our bar of 25%. LAK's and HSE06's were 12% off. In amorphous InGaZnO₄, ZnGa₂O₄ and ZnAl₂O₄, seven separations of O 1s from a metal's line, less the same in that metal's own oxide, were 92% (0.23 eV) off in r²SCAN, which misses that bar, though the sources themselves scatter by 0.1 to 0.3 eV. The shifts of metal–metal bonds in GaSe and InSe had the right sign and were 33% too small, but are too few for a test. No shift at a vacancy or a hydride was checked."], "members": [{"note": "Its form is of a sort that in HSE06 is almost never as stable as charge +1, except in Ga-rich films with no In."}, {"note": "Its form is of a sort that in HSE06 is almost never as stable as charge +1, except in Ga-rich films with no In."}, {"member": "cell 1, site 116, Ga 35 (3 O)", "note": "Its form leaves a lasting rearrangement of the film. Its form is of a sort that in HSE06 is almost never as stable as charge +1, except in Ga-rich films with no In.", "r²SCAN": -0.83, "LAK": -0.85, "HSE06": -0.91}, {"member": "cell 1, site 87, Ga 20 (3 O)", "note": "Its form leaves a lasting rearrangement of the film. Its form is of a sort that in HSE06 is almost never as stable as charge +1, except in Ga-rich films with no In.", "r²SCAN": -0.73, "LAK": -0.76, "HSE06": -0.77}, {"note": "Its form leaves a lasting rearrangement of the film. Its form lies over another that a wider search found at its site. Its form is of a sort that in HSE06 is almost never as stable as charge +1, except in Ga-rich films with no In.", "r²SCAN": -0.35, "LAK": -0.42, "HSE06": -0.38}, {"member": "cell 2, site 85, Ga 29 (3 O)", "note": "Its form leaves a lasting rearrangement of the film. Its form lies over another that a wider search found at its site. Its form is of a sort that in HSE06 is almost never as stable as charge +1, except in Ga-rich films with no In.", "r²SCAN": 0.05, "LAK": 0.05, "HSE06": 0.04}, {"member": "cell 2, site 85, Ga 39 (3 O)", "note": "Its form leaves a lasting rearrangement of the film. Its form lies over another that a wider search found at its site. Its form is of a sort that in HSE06 is almost never as stable as charge +1, except in Ga-rich films with no In.", "r²SCAN": -0.31, "LAK": -0.33, "HSE06": -0.34}, {"member": "cell 3, site 156, Ga 19 (3 O)", "note": "Its form is of a sort that in HSE06 is almost never as stable as charge +1, except in Ga-rich films with no In.", "r²SCAN": -0.82, "LAK": -0.87, "HSE06": -0.91}, {"member": "cell 4, site 157, Ga 29 (3 O)", "note": "Its form is of a sort that in HSE06 is almost never as stable as charge +1, except in Ga-rich films with no In.", "r²SCAN": -0.96, "LAK": -0.99, "HSE06": -1.04}, {"member": "cell 5, site 123, Ga 23 (3 O)", "note": "Its form leaves a lasting rearrangement of the film. Its form is of a sort that in HSE06 is almost never as stable as charge +1, except in Ga-rich films with no In.", "r²SCAN": -0.17, "LAK": -0.16, "HSE06": -0.19}, {"member": "cell 5, site 123, Ga 31 (4 O)", "note": "Its form leaves a lasting rearrangement of the film. Its form is of a sort that in HSE06 is almost never as stable as charge +1, except in Ga-rich films with no In.", "r²SCAN": -0.34, "LAK": -0.32, "HSE06": -0.39}, {"member": "cell 5, site 98, Ga 47 (3 O)", "note": "Its form is of a sort that in HSE06 is almost never as stable as charge +1, except in Ga-rich films with no In.", "r²SCAN": -0.54, "LAK": -0.57, "HSE06": -0.58}, {"member": "cell 6, site 134, Ga 12 (3 O)", "note": "Its form is of a sort that in HSE06 is almost never as stable as charge +1, except in Ga-rich films with no In.", "r²SCAN": -0.71, "LAK": -0.73, "HSE06": -0.75}, {"member": "cell 6, site 142, Ga 13 (3 O)", "note": "Its form leaves a lasting rearrangement of the film. Its form is of a sort that in HSE06 is almost never as stable as charge +1, except in Ga-rich films with no In.", "r²SCAN": -0.6, "LAK": -0.57}, {"member": "cell 7, site 104, Ga 32 (3 O)", "note": "Its form is of a sort that in HSE06 is almost never as stable as charge +1, except in Ga-rich films with no In.", "r²SCAN": -0.3, "LAK": -0.33, "HSE06": -0.32}, {"member": "cell 7, site 155, Ga 32 (3 O)", "note": "Its form is of a sort that in HSE06 is almost never as stable as charge +1, except in Ga-rich films with no In.", "r²SCAN": -0.34, "LAK": -0.37, "HSE06": -0.38}, {"member": "cell 7, site 80, Ga 23 (3 O)", "note": "Its form lies over another that a wider search found at its site. Its form is of a sort that in HSE06 is almost never as stable as charge +1, except in Ga-rich films with no In.", "HSE06": -0.56}, {"member": "cell 7, site 80, Ga 29 (3 O)", "note": "Its form lies over another that a wider search found at its site. Its form is of a sort that in HSE06 is almost never as stable as charge +1, except in Ga-rich films with no In.", "r²SCAN": -0.16, "LAK": -0.17, "HSE06": -0.18}, {"member": "cell 8, site 142, Ga 14 (3 O)", "note": "Its form leaves a lasting rearrangement of the film. Its form is of a sort that in HSE06 is almost never as stable as charge +1, except in Ga-rich films with no In.", "r²SCAN": -0.09, "LAK": -0.09, "HSE06": -0.08}, {"member": "cell 8, site 94, Ga 43 (3 O)", "note": "Its form leaves a lasting rearrangement of the film. Its form lies over another that a wider search found at its site. Its form is of a sort that in HSE06 is almost never as stable as charge +1, except in Ga-rich films with no In.", "r²SCAN": -0.21, "LAK": -0.24, "HSE06": -0.22}]}, {"quantity": "the O 1s shift of a hydroxyl's O at charge +1, with the hole, in eV", "methods_and_checks": ["Plane-wave PAW DFT in VASP 6.6.1, with the potentials In_d, Ga_d_GW, Zn, O and H, at 450 eV, in a periodic amorphous cell of about 72 metal atoms, made self-consistent at the one k-point (¼, ¼, ¼). Each run begins with a rough one in PBEsol, which in a charged cell gives a BRMIX warning, as it starts from neutral atoms. Every run is a single point at a structure that r²SCAN relaxed in our DFT code, in a cell that a learned potential had quenched. A defect's structure is a minimum from a search about one site. It needn't be the lowest there, nor its charge the stable one. The cell has one defect for about 100 O, and a uniform background cancels any charge. Its O are matched to the perfect film's by the least movement, which also names any vacant site, and a distance from the defect is from the nearest of that site and its H. r²SCAN and LAK are meta-GGAs, and HSE06 is a screened hybrid. A shift is a core electron's binding energy, as XPS sees it, less its element's mean in the perfect cell. An initial-state shift has no hole, and is that of the depth of r²SCAN's 1s level, for the metals too. A shift with the hole comes from the cost in total energy of taking an electron from one atom's O 1s, In 3d, Ga 2p or Zn 2p shell and out of the cell, while the valence electrons relax, without spin, and the atoms and the other core electrons are held. That cost less the 1s level's depth is set against its mean over eight O, or two atoms of that metal, drawn at random from the perfect cell, and the difference is added to the initial-state shift. A defect's cell is aligned with the perfect one on the levels of the half of the atoms that lie furthest from the defect. The atoms described are any hydroxyl's O, the nearest metal to any H on metal and, where electrons are trapped, the nearby metal or pair of metals whose spheres gain most s electrons in r²SCAN. Beside an H, those must also match the metals that hold the electrons in our DFT code. If that leaves no O or no metal, the most changed one is added, which is that within 4 Å whose 1s level the defect moves most, up or down. In, Ga and Zn count as bonded to O within 2.65, 2.35 and 2.5 Å, and to H within 2.45, 2.2 and 2.25, and H to O within 1.3. An initial-state shift can have the wrong sign beside a defect: in our first 450 or so defects, r²SCAN's hole added 0.4 to 1.0 eV at a hydroxyl, and took 0.3 to 1.0 eV from a metal with trapped electrons, 0.2 ± 0.1 from a hydride's metal and 0.1 ± 0.2 from an O beside a vacancy. Beside a charged defect that was alone, with no free carriers, the shifts would be roughly 0.2 eV higher for each positive charge and lower for each negative one, which can be 100% of them, and that isn't added. The few drawn atoms leave the zero of the shifts with a hole unsure by about 0.04 eV, or 8% of a shift of 0.5 eV. In five defects' cells, a cutoff of 600 eV or four k-points moved r²SCAN's shifts by at most 0.01 eV, or 2% of their mean size. Between gases, such shifts were within about 5% of those of PySCF with all electrons, though each metal had only two or three gases. No larger cell was tried, and no second code has repeated a film. Against hydroxyls' measured O 1s shifts in eight crystalline hydroxides and oxyhydroxides, r²SCAN's were 14% (0.16 eV) off on average, mostly too small, which passes our bar of 25%. LAK's and HSE06's were 12% off. In amorphous InGaZnO₄, ZnGa₂O₄ and ZnAl₂O₄, seven separations of O 1s from a metal's line, less the same in that metal's own oxide, were 92% (0.23 eV) off in r²SCAN, which misses that bar, though the sources themselves scatter by 0.1 to 0.3 eV. The shifts of metal–metal bonds in GaSe and InSe had the right sign and were 33% too small, but are too few for a test. No shift at a vacancy or a hydride was checked."], "members": [{"r²SCAN": 1.59, "LAK": 1.72, "HSE06": 1.62}, {"member": "cell 1, site 116, O 137 (InGa)", "r²SCAN": 1.19, "LAK": 1.3, "HSE06": 1.24}, {"member": "cell 1, site 145, O 150 (InZn)", "r²SCAN": 1.12, "HSE06": 1.13}, {"member": "cell 1, site 87, O 135 (InGaZn)", "note": "Its form lies over another that a wider search found at its site.", "r²SCAN": 1.5, "LAK": 1.62, "HSE06": 1.51}, {"member": "cell 1, site 87, from a later search, O 97 (InZn)", "note": "Its form leaves a lasting rearrangement of the film.", "LAK": 0.73, "HSE06": 0.58}, {"note": "Its form lies over another that a wider search found at its site.", "r²SCAN": 1.92, "LAK": 2.09, "HSE06": 1.97}, {"member": "cell 2, site 142, O 89 (InZn2)", "r²SCAN": 1.13, "LAK": 1.25, "HSE06": 1.14}, {"r²SCAN": 1.64, "LAK": 1.74, "HSE06": 1.66}, {"member": "cell 2, site 85, O 78 (InZn2)", "r²SCAN": 1.41, "LAK": 1.54, "HSE06": 1.42}, {"member": "cell 3, site 119, O 113 (In2Ga)", "r²SCAN": 1.34, "LAK": 1.49, "HSE06": 1.36}, {"member": "cell 3, site 142, O 125 (InGa2)", "r²SCAN": 2.3, "LAK": 2.43, "HSE06": 2.35}, {"member": "cell 3, site 156, O 120 (GaZn2)", "r²SCAN": 2.09, "LAK": 2.19, "HSE06": 2.14}, {"member": "cell 3, site 72, O 144 (In2Zn)", "r²SCAN": 1.6, "LAK": 1.76, "HSE06": 1.62}, {"member": "cell 4, site 126, O 76 (Zn3)", "note": "Its form lies over another that a wider search found at its site.", "r²SCAN": 1.08, "LAK": 1.17, "HSE06": 1.05}, {"member": "cell 4, site 126, from a later search, O 76 (Zn3)", "r²SCAN": 0.58}, {"member": "cell 4, site 130, O 100 (InZn2)"}, {"member": "cell 4, site 145, O 113 (Ga2)", "r²SCAN": 1.41, "LAK": 1.53, "HSE06": 1.42}, {"member": "cell 4, site 157, O 99 (GaZn)", "r²SCAN": 1.8, "LAK": 1.95, "HSE06": 1.82}, {"member": "cell 5, site 123, O 145 (InGaZn)", "r²SCAN": 1.91, "LAK": 2.03, "HSE06": 1.98}, {"member": "cell 5, site 165, O 114 (InGa)", "note": "Its form lies over another that a wider search found at its site.", "r²SCAN": 1.25, "LAK": 1.38, "HSE06": 1.28}, {"member": "cell 5, site 165, from a later search, O 140 (InGa)", "r²SCAN": 1.07, "LAK": 1.25, "HSE06": 1.11}, {"member": "cell 5, site 78, O 136 (Ga2)", "r²SCAN": 2.11, "LAK": 2.25, "HSE06": 2.18}, {"member": "cell 5, site 98, O 90 (InZn)", "r²SCAN": 0.85, "LAK": 0.98, "HSE06": 0.86}, {"member": "cell 6, site 100, O 100 (InZn2)", "r²SCAN": 1.65, "LAK": 1.79, "HSE06": 1.68}, {"note": "Its form leaves a lasting rearrangement of the film.", "r²SCAN": 1.69, "LAK": 1.79, "HSE06": 1.72}, {"member": "cell 6, site 134, O 99 (InGa)", "r²SCAN": 1.63, "LAK": 1.77, "HSE06": 1.67}, {"member": "cell 6, site 142, O 87 (GaZn)", "note": "Its form leaves a lasting rearrangement of the film.", "r²SCAN": 1.1, "LAK": 1.22, "HSE06": 1.11}, {"member": "cell 7, site 104, O 109 (InGaZn)", "r²SCAN": 1.9, "LAK": 2.03, "HSE06": 1.92}, {"member": "cell 7, site 116, O 135 (In2)", "r²SCAN": 1.15, "LAK": 1.29, "HSE06": 1.18}, {"member": "cell 7, site 155, O 94 (InGaZn)", "r²SCAN": 1.07, "LAK": 1.18, "HSE06": 1.08}, {"member": "cell 7, site 80, O 86 (InGa)", "r²SCAN": 1.23, "LAK": 1.34, "HSE06": 1.25}, {"member": "cell 8, site 108, O 104 (GaZn)", "note": "Its form leaves a lasting rearrangement of the film.", "r²SCAN": 0.69, "LAK": 0.84, "HSE06": 0.68}, {"member": "cell 8, site 142, O 144 (GaZn)", "r²SCAN": 1.7, "LAK": 1.85, "HSE06": 1.74}, {"member": "cell 8, site 146, O 130 (InZn2)", "r²SCAN": 1.46, "LAK": 1.59, "HSE06": 1.49}, {"member": "cell 8, site 94, O 94 (Ga2)", "r²SCAN": 1.96, "LAK": 2.12, "HSE06": 2.01}]}, {"quantity": "the O 1s shift of the most changed O within 4 Å at charge −1, with the hole, in eV", "methods_and_checks": ["Plane-wave PAW DFT in VASP 6.6.1, with the potentials In_d, Ga_d_GW, Zn, O and H, at 450 eV, in a periodic amorphous cell of about 72 metal atoms, made self-consistent at the one k-point (¼, ¼, ¼). Each run begins with a rough one in PBEsol, which in a charged cell gives a BRMIX warning, as it starts from neutral atoms. Every run is a single point at a structure that r²SCAN relaxed in our DFT code, in a cell that a learned potential had quenched. A defect's structure is a minimum from a search about one site. It needn't be the lowest there, nor its charge the stable one. The cell has one defect for about 100 O, and a uniform background cancels any charge. Its O are matched to the perfect film's by the least movement, which also names any vacant site, and a distance from the defect is from the nearest of that site and its H. r²SCAN and LAK are meta-GGAs, and HSE06 is a screened hybrid. A shift is a core electron's binding energy, as XPS sees it, less its element's mean in the perfect cell. An initial-state shift has no hole, and is that of the depth of r²SCAN's 1s level, for the metals too. A shift with the hole comes from the cost in total energy of taking an electron from one atom's O 1s, In 3d, Ga 2p or Zn 2p shell and out of the cell, while the valence electrons relax, without spin, and the atoms and the other core electrons are held. That cost less the 1s level's depth is set against its mean over eight O, or two atoms of that metal, drawn at random from the perfect cell, and the difference is added to the initial-state shift. A defect's cell is aligned with the perfect one on the levels of the half of the atoms that lie furthest from the defect. The atoms described are any hydroxyl's O, the nearest metal to any H on metal and, where electrons are trapped, the nearby metal or pair of metals whose spheres gain most s electrons in r²SCAN. Beside an H, those must also match the metals that hold the electrons in our DFT code. If that leaves no O or no metal, the most changed one is added, which is that within 4 Å whose 1s level the defect moves most, up or down. In, Ga and Zn count as bonded to O within 2.65, 2.35 and 2.5 Å, and to H within 2.45, 2.2 and 2.25, and H to O within 1.3. An initial-state shift can have the wrong sign beside a defect: in our first 450 or so defects, r²SCAN's hole added 0.4 to 1.0 eV at a hydroxyl, and took 0.3 to 1.0 eV from a metal with trapped electrons, 0.2 ± 0.1 from a hydride's metal and 0.1 ± 0.2 from an O beside a vacancy. Beside a charged defect that was alone, with no free carriers, the shifts would be roughly 0.2 eV higher for each positive charge and lower for each negative one, which can be 100% of them, and that isn't added. The few drawn atoms leave the zero of the shifts with a hole unsure by about 0.04 eV, or 8% of a shift of 0.5 eV. In five defects' cells, a cutoff of 600 eV or four k-points moved r²SCAN's shifts by at most 0.01 eV, or 2% of their mean size. Between gases, such shifts were within about 5% of those of PySCF with all electrons, though each metal had only two or three gases. No larger cell was tried, and no second code has repeated a film. Against hydroxyls' measured O 1s shifts in eight crystalline hydroxides and oxyhydroxides, r²SCAN's were 14% (0.16 eV) off on average, mostly too small, which passes our bar of 25%. LAK's and HSE06's were 12% off. In amorphous InGaZnO₄, ZnGa₂O₄ and ZnAl₂O₄, seven separations of O 1s from a metal's line, less the same in that metal's own oxide, were 92% (0.23 eV) off in r²SCAN, which misses that bar, though the sources themselves scatter by 0.1 to 0.3 eV. The shifts of metal–metal bonds in GaSe and InSe had the right sign and were 33% too small, but are too few for a test. No shift at a vacancy or a hydride was checked."], "members": [{"note": "Its form is of a sort that usually isn't the lowest at this charge.", "r²SCAN": -0.95, "LAK": -0.98, "HSE06": -0.97}, {"member": "cell 1, site 116, O 151 (Ga2Zn)", "note": "Its form is of a sort that usually isn't the lowest at this charge.", "LAK": -0.13}, {"member": "cell 1, site 145, O 76 (InGaZn)", "note": "Its form is of a sort that usually isn't the lowest at this charge. Its form relaxes to another structure in HSE06.", "r²SCAN": -0.31, "LAK": -0.33, "HSE06": -0.31}, {"member": "cell 1, site 87, O 97 (In2GaZn)", "note": "Its form is of a sort that usually isn't the lowest at this charge.", "r²SCAN": -0.46, "LAK": -0.45, "HSE06": -0.46}, {"note": "Its form is of a sort that usually isn't the lowest at this charge.", "r²SCAN": -0.72, "LAK": -0.7, "HSE06": -0.73}, {"member": "cell 2, site 142, O 93 (Ga2Zn2)", "note": "Its form leaves a lasting rearrangement of the film. Its form is of a sort that usually isn't the lowest at this charge.", "r²SCAN": 0.32, "LAK": 0.31, "HSE06": 0.33}, {"note": "Its form lies over another that a wider search found at its site. Its form is of a sort that usually isn't the lowest at this charge.", "r²SCAN": -0.06, "LAK": -0.05, "HSE06": -0.07}, {"member": "cell 2, site 85, O 122 (InGa2Zn)", "note": "Its form leaves a lasting rearrangement of the film. Its form is of a sort that usually isn't the lowest at this charge.", "r²SCAN": 0.05, "LAK": 0.02, "HSE06": 0.05}, {"member": "cell 3, site 119, O 128 (Ga2Zn)", "note": "Its form is of a sort that usually isn't the lowest at this charge.", "r²SCAN": -0.04, "LAK": -0.05, "HSE06": -0.05}, {"member": "cell 3, site 142, O 88 (Ga3Zn)", "note": "Its form is of a sort that usually isn't the lowest at this charge.", "r²SCAN": 0.08, "LAK": 0.05, "HSE06": 0.06}, {"member": "cell 3, site 156, O 78 (Ga2Zn)", "note": "Its form is of a sort that usually isn't the lowest at this charge.", "r²SCAN": -0.17, "LAK": -0.16, "HSE06": -0.18}, {"member": "cell 3, site 72, O 121 (Ga2Zn)", "note": "Its form leaves a lasting rearrangement of the film. Its form is of a sort that usually isn't the lowest at this charge.", "r²SCAN": 0.26, "LAK": 0.26, "HSE06": 0.25}, {"member": "cell 4, site 126, O 126 (Ga2Zn)", "note": "Its form leaves a lasting rearrangement of the film. Its form is of a sort that usually isn't the lowest at this charge.", "r²SCAN": -0.26, "LAK": -0.29, "HSE06": -0.29}, {"member": "cell 4, site 130, O 158 (InGaZn)", "note": "Its form is of a sort that usually isn't the lowest at this charge.", "r²SCAN": -0.76, "LAK": -0.79, "HSE06": -0.8}, {"member": "cell 4, site 145, O 154 (InGaZn2)", "note": "Its form is of a sort that usually isn't the lowest at this charge.", "r²SCAN": -1.07, "LAK": -1.1, "HSE06": -1.14}, {"member": "cell 4, site 157, O 103 (Ga2Zn)", "note": "Its form is of a sort that usually isn't the lowest at this charge.", "r²SCAN": 0.27, "LAK": 0.27, "HSE06": 0.26}, {"member": "cell 5, site 123, O 145 (InGaZn)", "note": "Its form is of a sort that usually isn't the lowest at this charge.", "r²SCAN": -1.02, "LAK": -1.03, "HSE06": -1.04}, {"member": "cell 5, site 165, O 117 (InGaZn2)", "note": "Its form leaves a lasting rearrangement of the film. Its form is of a sort that usually isn't the lowest at this charge.", "r²SCAN": -0.04, "LAK": -0.04, "HSE06": -0.04}, {"member": "cell 5, site 78, O 158 (Ga2Zn2)", "note": "Its form is of a sort that usually isn't the lowest at this charge.", "LAK": -0.14}, {"member": "cell 5, site 98, O 134 (InGaZn2)", "note": "Its form is of a sort that usually isn't the lowest at this charge.", "HSE06": -0.11}, {"member": "cell 6, site 100, O 165 (InGaZn2)", "note": "Its form is of a sort that usually isn't the lowest at this charge.", "r²SCAN": -0.69, "LAK": -0.75, "HSE06": -0.74}, {"member": "cell 6, site 122, O 81 (Ga2Zn2)", "note": "Its form is of a sort that usually isn't the lowest at this charge.", "r²SCAN": -0.38, "LAK": -0.42, "HSE06": -0.41}, {"member": "cell 6, site 142, O 142 (Ga2Zn)", "note": "Its form is of a sort that usually isn't the lowest at this charge.", "r²SCAN": 0.31, "LAK": 0.32, "HSE06": 0.31}, {"member": "cell 7, site 104, O 138 (Ga3Zn)", "note": "Its form is of a sort that usually isn't the lowest at this charge.", "LAK": -0.63, "HSE06": -0.62}, {"member": "cell 7, site 116, O 116 (In2Zn2)", "note": "Its form is of a sort that usually isn't the lowest at this charge.", "r²SCAN": -0.83, "LAK": -0.88, "HSE06": -0.86}, {"member": "cell 7, site 155, O 91 (InGaZn)", "note": "Its form is of a sort that usually isn't the lowest at this charge.", "LAK": -0.54, "HSE06": -0.58}, {"member": "cell 7, site 80, O 80 (In2Ga)", "note": "Its form leaves a lasting rearrangement of the film. Its form is of a sort that usually isn't the lowest at this charge.", "r²SCAN": -0.06, "LAK": -0.02, "HSE06": -0.06}, {"member": "cell 8, site 108, O 161 (GaZn2)", "note": "Its form is of a sort that usually isn't the lowest at this charge.", "r²SCAN": -0.79, "LAK": -0.81, "HSE06": -0.83}, {"member": "cell 8, site 142, O 117 (InGa2Zn)", "note": "Its form leaves a lasting rearrangement of the film. Its form is of a sort that usually isn't the lowest at this charge.", "r²SCAN": -0.01, "LAK": -0.01, "HSE06": 0.01}, {"member": "cell 8, site 146, O 81 (InGaZn)", "note": "Its form leaves a lasting rearrangement of the film. Its form is of a sort that usually isn't the lowest at this charge.", "r²SCAN": -1.01, "LAK": -1.02, "HSE06": -1.03}, {"member": "cell 8, site 94, O 124 (InGa2Zn)", "note": "Its form is of a sort that usually isn't the lowest at this charge.", "r²SCAN": -0.05, "LAK": -0.05, "HSE06": -0.05}]}, {"quantity": "the O 1s shift of a hydroxyl's O at charge −1 (with two electrons trapped on metals), with the hole, in eV", "methods_and_checks": ["Plane-wave PAW DFT in VASP 6.6.1, with the potentials In_d, Ga_d_GW, Zn, O and H, at 450 eV, in a periodic amorphous cell of about 72 metal atoms, made self-consistent at the one k-point (¼, ¼, ¼). Each run begins with a rough one in PBEsol, which in a charged cell gives a BRMIX warning, as it starts from neutral atoms. Every run is a single point at a structure that r²SCAN relaxed in our DFT code, in a cell that a learned potential had quenched. A defect's structure is a minimum from a search about one site. It needn't be the lowest there, nor its charge the stable one. The cell has one defect for about 100 O, and a uniform background cancels any charge. Its O are matched to the perfect film's by the least movement, which also names any vacant site, and a distance from the defect is from the nearest of that site and its H. r²SCAN and LAK are meta-GGAs, and HSE06 is a screened hybrid. A shift is a core electron's binding energy, as XPS sees it, less its element's mean in the perfect cell. An initial-state shift has no hole, and is that of the depth of r²SCAN's 1s level, for the metals too. A shift with the hole comes from the cost in total energy of taking an electron from one atom's O 1s, In 3d, Ga 2p or Zn 2p shell and out of the cell, while the valence electrons relax, without spin, and the atoms and the other core electrons are held. That cost less the 1s level's depth is set against its mean over eight O, or two atoms of that metal, drawn at random from the perfect cell, and the difference is added to the initial-state shift. A defect's cell is aligned with the perfect one on the levels of the half of the atoms that lie furthest from the defect. The atoms described are any hydroxyl's O, the nearest metal to any H on metal and, where electrons are trapped, the nearby metal or pair of metals whose spheres gain most s electrons in r²SCAN. Beside an H, those must also match the metals that hold the electrons in our DFT code. If that leaves no O or no metal, the most changed one is added, which is that within 4 Å whose 1s level the defect moves most, up or down. In, Ga and Zn count as bonded to O within 2.65, 2.35 and 2.5 Å, and to H within 2.45, 2.2 and 2.25, and H to O within 1.3. An initial-state shift can have the wrong sign beside a defect: in our first 450 or so defects, r²SCAN's hole added 0.4 to 1.0 eV at a hydroxyl, and took 0.3 to 1.0 eV from a metal with trapped electrons, 0.2 ± 0.1 from a hydride's metal and 0.1 ± 0.2 from an O beside a vacancy. Beside a charged defect that was alone, with no free carriers, the shifts would be roughly 0.2 eV higher for each positive charge and lower for each negative one, which can be 100% of them, and that isn't added. The few drawn atoms leave the zero of the shifts with a hole unsure by about 0.04 eV, or 8% of a shift of 0.5 eV. In five defects' cells, a cutoff of 600 eV or four k-points moved r²SCAN's shifts by at most 0.01 eV, or 2% of their mean size. Between gases, such shifts were within about 5% of those of PySCF with all electrons, though each metal had only two or three gases. No larger cell was tried, and no second code has repeated a film. Against hydroxyls' measured O 1s shifts in eight crystalline hydroxides and oxyhydroxides, r²SCAN's were 14% (0.16 eV) off on average, mostly too small, which passes our bar of 25%. LAK's and HSE06's were 12% off. In amorphous InGaZnO₄, ZnGa₂O₄ and ZnAl₂O₄, seven separations of O 1s from a metal's line, less the same in that metal's own oxide, were 92% (0.23 eV) off in r²SCAN, which misses that bar, though the sources themselves scatter by 0.1 to 0.3 eV. The shifts of metal–metal bonds in GaSe and InSe had the right sign and were 33% too small, but are too few for a test. No shift at a vacancy or a hydride was checked."], "members": [{"note": "Its form is of a sort that in HSE06 is almost never as stable as charge +1, except in Ga-rich films with no In."}, {"member": "cell 1, site 116, O 94 (GaZn2)", "note": "Its form leaves a lasting rearrangement of the film. Its form is of a sort that in HSE06 is almost never as stable as charge +1, except in Ga-rich films with no In.", "r²SCAN": 1.03, "LAK": 1.14, "HSE06": 1.02}, {"member": "cell 1, site 145, O 128 (GaZn)", "note": "Its form leaves a lasting rearrangement of the film. Its form is of a sort that in HSE06 is almost never as stable as charge +1, except in Ga-rich films with no In.", "r²SCAN": 0.46, "LAK": 0.6, "HSE06": 0.44}, {"member": "cell 1, site 87, O 97 (InZn)", "note": "Its form leaves a lasting rearrangement of the film. Its form is of a sort that in HSE06 is almost never as stable as charge +1, except in Ga-rich films with no In.", "r²SCAN": 0.09, "LAK": 0.2, "HSE06": 0.04}, {"note": "Its form is shallow in r²SCAN, and may ionise in a larger cell. Its form leaves a lasting rearrangement of the film. Its form is of a sort that in HSE06 is almost never as stable as charge +1, except in Ga-rich films with no In.", "r²SCAN": 0.45, "LAK": 0.5, "HSE06": 0.4}, {"member": "cell 2, site 142, O 109 (In2Zn)", "note": "Its form leaves a lasting rearrangement of the film. Its form is of a sort that in HSE06 is almost never as stable as charge +1, except in Ga-rich films with no In.", "r²SCAN": 1.18, "LAK": 1.33, "HSE06": 1.18}, {"note": "Its form leaves a lasting rearrangement of the film. Its form lies over another that a wider search found at its site. Its form is of a sort that in HSE06 is almost never as stable as charge +1, except in Ga-rich films with no In.", "r²SCAN": 1.62, "LAK": 1.72, "HSE06": 1.63}, {"member": "cell 2, site 85, O 131 (GaZn)", "note": "Its form leaves a lasting rearrangement of the film. Its form lies over another that a wider search found at its site. Its form is of a sort that in HSE06 is almost never as stable as charge +1, except in Ga-rich films with no In.", "r²SCAN": 1.25, "LAK": 1.4, "HSE06": 1.25}, {"member": "cell 3, site 119, O 146 (InGaZn)", "note": "Its form lies over another that a wider search found at its site. Its form is of a sort that in HSE06 is almost never as stable as charge +1, except in Ga-rich films with no In.", "r²SCAN": 0.43, "LAK": 0.49, "HSE06": 0.4}, {"member": "cell 3, site 142, O 83 (GaZn)", "note": "Its form is of a sort that in HSE06 is almost never as stable as charge +1, except in Ga-rich films with no In.", "r²SCAN": 0.94, "LAK": 1.03, "HSE06": 0.92}, {"member": "cell 3, site 156, O 78 (GaZn)", "note": "Its form is of a sort that in HSE06 is almost never as stable as charge +1, except in Ga-rich films with no In.", "r²SCAN": 1.25, "LAK": 1.35}, {"member": "cell 3, site 72, O 144 (InZn)", "note": "Its form is shallow in r²SCAN, and may ionise in a larger cell. Its form lies over another that a wider search found at its site. Its form is of a sort that in HSE06 is almost never as stable as charge +1, except in Ga-rich films with no In.", "r²SCAN": 0.63, "LAK": 0.76}, {"member": "cell 4, site 126, O 128 (Ga2)", "note": "Its form is shallow in r²SCAN, and may ionise in a larger cell. Its form is of a sort that in HSE06 is almost never as stable as charge +1, except in Ga-rich films with no In.", "r²SCAN": 1.31, "LAK": 1.39, "HSE06": 1.29}, {"member": "cell 4, site 130, O 105 (GaZn)", "note": "Its form is shallow in r²SCAN, and may ionise in a larger cell. Its form is of a sort that in HSE06 is almost never as stable as charge +1, except in Ga-rich films with no In.", "r²SCAN": 1.13, "LAK": 1.19, "HSE06": 1.05}, {"member": "cell 4, site 145, O 113 (Ga2)", "note": "Its form is shallow in r²SCAN, and may ionise in a larger cell. Its form is of a sort that in HSE06 is almost never as stable as charge +1, except in Ga-rich films with no In.", "r²SCAN": 1.31, "LAK": 1.43, "HSE06": 1.32}, {"member": "cell 4, site 157, O 103 (GaZn)", "note": "Its form is of a sort that in HSE06 is almost never as stable as charge +1, except in Ga-rich films with no In.", "r²SCAN": 0.83, "LAK": 0.93, "HSE06": 0.8}, {"member": "cell 5, site 123, O 136 (GaZn)", "note": "Its form leaves a lasting rearrangement of the film. Its form is of a sort that in HSE06 is almost never as stable as charge +1, except in Ga-rich films with no In.", "r²SCAN": 0.44, "LAK": 0.54, "HSE06": 0.44}, {"member": "cell 5, site 165, O 140 (Ga)", "note": "Its form leaves a lasting rearrangement of the film. Its form is of a sort that in HSE06 is almost never as stable as charge +1, except in Ga-rich films with no In.", "r²SCAN": 1.06, "LAK": 1.23, "HSE06": 1.09}, {"member": "cell 5, site 78, O 145 (InGaZn)", "note": "Its form is of a sort that in HSE06 is almost never as stable as charge +1, except in Ga-rich films with no In.", "r²SCAN": 0.92, "LAK": 1.0, "HSE06": 0.9}, {"member": "cell 5, site 98, O 151 (Zn2)", "note": "Its form is of a sort that in HSE06 is almost never as stable as charge +1, except in Ga-rich films with no In.", "r²SCAN": 0.85, "LAK": 0.93, "HSE06": 0.83}, {"member": "cell 6, site 100, O 103 (InZn2)", "note": "Its form is of a sort that in HSE06 is almost never as stable as charge +1, except in Ga-rich films with no In.", "r²SCAN": 0.45, "HSE06": 0.41}, {"member": "cell 6, site 122, O 131 (InGaZn)", "note": "Its form lies over another that a wider search found at its site. Its form is of a sort that in HSE06 is almost never as stable as charge +1, except in Ga-rich films with no In.", "r²SCAN": 1.12, "HSE06": 1.1}, {"member": "cell 6, site 122, from a search of the whole cell, O 88 (InGaZn)", "note": "Its form is of a sort that in HSE06 is almost never as stable as charge +1, except in Ga-rich films with no In.", "r²SCAN": 1.34, "LAK": 1.5, "HSE06": 1.33}, {"member": "cell 6, site 134, O 99 (InZn)", "note": "Its form is of a sort that in HSE06 is almost never as stable as charge +1, except in Ga-rich films with no In.", "r²SCAN": 0.63, "LAK": 0.75, "HSE06": 0.58}, {"member": "cell 6, site 142, O 119 (Ga2Zn)", "note": "Its form leaves a lasting rearrangement of the film. Its form is of a sort that in HSE06 is almost never as stable as charge +1, except in Ga-rich films with no In.", "r²SCAN": 0.38, "LAK": 0.47, "HSE06": 0.33}, {"member": "cell 7, site 104, O 91 (InGaZn)", "note": "Its form is of a sort that in HSE06 is almost never as stable as charge +1, except in Ga-rich films with no In.", "r²SCAN": -0.2, "LAK": -0.1, "HSE06": -0.25}, {"member": "cell 7, site 116, O 85 (GaZn)", "note": "Its form is of a sort that in HSE06 is almost never as stable as charge +1, except in Ga-rich films with no In.", "r²SCAN": 1.88, "LAK": 2.01, "HSE06": 1.94}, {"member": "cell 7, site 155, O 91 (InGa)", "note": "Its form is of a sort that in HSE06 is almost never as stable as charge +1, except in Ga-rich films with no In.", "r²SCAN": 0.44, "LAK": 0.61, "HSE06": 0.41}, {"member": "cell 7, site 80, O 86 (InGa)", "note": "Its form lies over another that a wider search found at its site. Its form is of a sort that in HSE06 is almost never as stable as charge +1, except in Ga-rich films with no In.", "r²SCAN": 0.7, "LAK": 0.81, "HSE06": 0.68}, {"member": "cell 8, site 108, O 99 (InZn2)", "note": "Its form leaves a lasting rearrangement of the film. Its form is of a sort that in HSE06 is almost never as stable as charge +1, except in Ga-rich films with no In.", "r²SCAN": 0.45, "HSE06": 0.39}, {"member": "cell 8, site 142, O 154 (InGa2)", "note": "Its form leaves a lasting rearrangement of the film. Its form is of a sort that in HSE06 is almost never as stable as charge +1, except in Ga-rich films with no In.", "r²SCAN": 1.54, "LAK": 1.67, "HSE06": 1.58}, {"member": "cell 8, site 146, O 130 (InZn)", "note": "Its form lies over another that a wider search found at its site. Its form is of a sort that in HSE06 is almost never as stable as charge +1, except in Ga-rich films with no In.", "r²SCAN": 0.24, "LAK": 0.36, "HSE06": 0.22}, {"member": "cell 8, site 94, O 107 (InGaZn)", "note": "Its form leaves a lasting rearrangement of the film. Its form lies over another that a wider search found at its site. Its form is of a sort that in HSE06 is almost never as stable as charge +1, except in Ga-rich films with no In.", "r²SCAN": 1.38, "LAK": 1.53, "HSE06": 1.4}]}, {"quantity": "the Zn 2p shift of the most changed metal within 4 Å at charge +1, with the hole, in eV", "methods_and_checks": ["Plane-wave PAW DFT in VASP 6.6.1, with the potentials In_d, Ga_d_GW, Zn, O and H, at 450 eV, in a periodic amorphous cell of about 72 metal atoms, made self-consistent at the one k-point (¼, ¼, ¼). Each run begins with a rough one in PBEsol, which in a charged cell gives a BRMIX warning, as it starts from neutral atoms. Every run is a single point at a structure that r²SCAN relaxed in our DFT code, in a cell that a learned potential had quenched. A defect's structure is a minimum from a search about one site. It needn't be the lowest there, nor its charge the stable one. The cell has one defect for about 100 O, and a uniform background cancels any charge. Its O are matched to the perfect film's by the least movement, which also names any vacant site, and a distance from the defect is from the nearest of that site and its H. r²SCAN and LAK are meta-GGAs, and HSE06 is a screened hybrid. A shift is a core electron's binding energy, as XPS sees it, less its element's mean in the perfect cell. An initial-state shift has no hole, and is that of the depth of r²SCAN's 1s level, for the metals too. A shift with the hole comes from the cost in total energy of taking an electron from one atom's O 1s, In 3d, Ga 2p or Zn 2p shell and out of the cell, while the valence electrons relax, without spin, and the atoms and the other core electrons are held. That cost less the 1s level's depth is set against its mean over eight O, or two atoms of that metal, drawn at random from the perfect cell, and the difference is added to the initial-state shift. A defect's cell is aligned with the perfect one on the levels of the half of the atoms that lie furthest from the defect. The atoms described are any hydroxyl's O, the nearest metal to any H on metal and, where electrons are trapped, the nearby metal or pair of metals whose spheres gain most s electrons in r²SCAN. Beside an H, those must also match the metals that hold the electrons in our DFT code. If that leaves no O or no metal, the most changed one is added, which is that within 4 Å whose 1s level the defect moves most, up or down. In, Ga and Zn count as bonded to O within 2.65, 2.35 and 2.5 Å, and to H within 2.45, 2.2 and 2.25, and H to O within 1.3. An initial-state shift can have the wrong sign beside a defect: in our first 450 or so defects, r²SCAN's hole added 0.4 to 1.0 eV at a hydroxyl, and took 0.3 to 1.0 eV from a metal with trapped electrons, 0.2 ± 0.1 from a hydride's metal and 0.1 ± 0.2 from an O beside a vacancy. Beside a charged defect that was alone, with no free carriers, the shifts would be roughly 0.2 eV higher for each positive charge and lower for each negative one, which can be 100% of them, and that isn't added. The few drawn atoms leave the zero of the shifts with a hole unsure by about 0.04 eV, or 8% of a shift of 0.5 eV. In five defects' cells, a cutoff of 600 eV or four k-points moved r²SCAN's shifts by at most 0.01 eV, or 2% of their mean size. Between gases, such shifts were within about 5% of those of PySCF with all electrons, though each metal had only two or three gases. No larger cell was tried, and no second code has repeated a film. Against hydroxyls' measured O 1s shifts in eight crystalline hydroxides and oxyhydroxides, r²SCAN's were 14% (0.16 eV) off on average, mostly too small, which passes our bar of 25%. LAK's and HSE06's were 12% off. In amorphous InGaZnO₄, ZnGa₂O₄ and ZnAl₂O₄, seven separations of O 1s from a metal's line, less the same in that metal's own oxide, were 92% (0.23 eV) off in r²SCAN, which misses that bar, though the sources themselves scatter by 0.1 to 0.3 eV. The shifts of metal–metal bonds in GaSe and InSe had the right sign and were 33% too small, but are too few for a test. No shift at a vacancy or a hydride was checked."], "members": [{"r²SCAN": 0.5, "LAK": 0.56}, {"member": "cell 1, site 116, Zn 59 (3 O)", "r²SCAN": 0.88, "LAK": 0.84, "HSE06": 0.93}, {"member": "cell 1, site 87, Zn 53 (4 O)", "note": "Its form lies over another that a wider search found at its site.", "LAK": 0.66, "HSE06": 0.68}, {"member": "cell 2, site 142, Zn 62 (4 O)", "r²SCAN": 0.17, "LAK": 0.14, "HSE06": 0.22}, {"r²SCAN": 0.32, "LAK": 0.3, "HSE06": 0.37}, {"member": "cell 2, site 85, Zn 69 (4 O)", "r²SCAN": -0.06, "LAK": -0.13, "HSE06": -0.04}, {"member": "cell 4, site 130, Zn 60 (4 O)", "r²SCAN": 0.02, "LAK": -0.01, "HSE06": 0.04}, {"member": "cell 4, site 145, Zn 65 (3 O)", "r²SCAN": 0.82, "LAK": 0.83, "HSE06": 0.86}, {"member": "cell 5, site 123, Zn 61 (4 O)", "r²SCAN": 0.25, "LAK": 0.19, "HSE06": 0.28}, {"member": "cell 6, site 100, Zn 52 (4 O)", "r²SCAN": 0.47, "HSE06": 0.47}, {"member": "cell 6, site 134, Zn 59 (4 O)", "r²SCAN": 0.21, "LAK": 0.24, "HSE06": 0.21}, {"member": "cell 6, site 142, Zn 71 (4 O)", "note": "Its form leaves a lasting rearrangement of the film.", "r²SCAN": 0.31, "LAK": 0.3, "HSE06": 0.3}, {"member": "cell 7, site 116, Zn 58 (4 O)", "r²SCAN": 0.04, "LAK": 0.05, "HSE06": 0.05}, {"member": "cell 7, site 155, Zn 68 (4 O)", "r²SCAN": 0.35, "LAK": 0.39, "HSE06": 0.34}, {"member": "cell 7, site 80, Zn 54 (4 O)", "LAK": 0.6}]}, {"quantity": "the Zn 2p shift of the nearest metal to an H on metal at charge −1, with the hole, in eV", "methods_and_checks": ["Plane-wave PAW DFT in VASP 6.6.1, with the potentials In_d, Ga_d_GW, Zn, O and H, at 450 eV, in a periodic amorphous cell of about 72 metal atoms, made self-consistent at the one k-point (¼, ¼, ¼). Each run begins with a rough one in PBEsol, which in a charged cell gives a BRMIX warning, as it starts from neutral atoms. Every run is a single point at a structure that r²SCAN relaxed in our DFT code, in a cell that a learned potential had quenched. A defect's structure is a minimum from a search about one site. It needn't be the lowest there, nor its charge the stable one. The cell has one defect for about 100 O, and a uniform background cancels any charge. Its O are matched to the perfect film's by the least movement, which also names any vacant site, and a distance from the defect is from the nearest of that site and its H. r²SCAN and LAK are meta-GGAs, and HSE06 is a screened hybrid. A shift is a core electron's binding energy, as XPS sees it, less its element's mean in the perfect cell. An initial-state shift has no hole, and is that of the depth of r²SCAN's 1s level, for the metals too. A shift with the hole comes from the cost in total energy of taking an electron from one atom's O 1s, In 3d, Ga 2p or Zn 2p shell and out of the cell, while the valence electrons relax, without spin, and the atoms and the other core electrons are held. That cost less the 1s level's depth is set against its mean over eight O, or two atoms of that metal, drawn at random from the perfect cell, and the difference is added to the initial-state shift. A defect's cell is aligned with the perfect one on the levels of the half of the atoms that lie furthest from the defect. The atoms described are any hydroxyl's O, the nearest metal to any H on metal and, where electrons are trapped, the nearby metal or pair of metals whose spheres gain most s electrons in r²SCAN. Beside an H, those must also match the metals that hold the electrons in our DFT code. If that leaves no O or no metal, the most changed one is added, which is that within 4 Å whose 1s level the defect moves most, up or down. In, Ga and Zn count as bonded to O within 2.65, 2.35 and 2.5 Å, and to H within 2.45, 2.2 and 2.25, and H to O within 1.3. An initial-state shift can have the wrong sign beside a defect: in our first 450 or so defects, r²SCAN's hole added 0.4 to 1.0 eV at a hydroxyl, and took 0.3 to 1.0 eV from a metal with trapped electrons, 0.2 ± 0.1 from a hydride's metal and 0.1 ± 0.2 from an O beside a vacancy. Beside a charged defect that was alone, with no free carriers, the shifts would be roughly 0.2 eV higher for each positive charge and lower for each negative one, which can be 100% of them, and that isn't added. The few drawn atoms leave the zero of the shifts with a hole unsure by about 0.04 eV, or 8% of a shift of 0.5 eV. In five defects' cells, a cutoff of 600 eV or four k-points moved r²SCAN's shifts by at most 0.01 eV, or 2% of their mean size. Between gases, such shifts were within about 5% of those of PySCF with all electrons, though each metal had only two or three gases. No larger cell was tried, and no second code has repeated a film. Against hydroxyls' measured O 1s shifts in eight crystalline hydroxides and oxyhydroxides, r²SCAN's were 14% (0.16 eV) off on average, mostly too small, which passes our bar of 25%. LAK's and HSE06's were 12% off. In amorphous InGaZnO₄, ZnGa₂O₄ and ZnAl₂O₄, seven separations of O 1s from a metal's line, less the same in that metal's own oxide, were 92% (0.23 eV) off in r²SCAN, which misses that bar, though the sources themselves scatter by 0.1 to 0.3 eV. The shifts of metal–metal bonds in GaSe and InSe had the right sign and were 33% too small, but are too few for a test. No shift at a vacancy or a hydride was checked."], "members": [{"member": "cell 1, site 116, Zn 59 (3 O and 1 H)", "note": "Its form is of a sort that usually isn't the lowest at this charge.", "r²SCAN": -0.42, "LAK": -0.47, "HSE06": -0.43}, {"member": "cell 1, site 145, Zn 61 (3 O and 1 H)", "note": "Its form is of a sort that usually isn't the lowest at this charge. Its form relaxes to another structure in HSE06.", "r²SCAN": 0.19, "LAK": 0.17, "HSE06": 0.19}, {"note": "Its form is of a sort that usually isn't the lowest at this charge.", "r²SCAN": 0.0, "LAK": -0.01, "HSE06": -0.01}, {"member": "cell 3, site 119, Zn 57 (3 O and 1 H)", "note": "Its form is of a sort that usually isn't the lowest at this charge.", "r²SCAN": -0.21, "LAK": -0.25, "HSE06": -0.23}, {"member": "cell 3, site 72, Zn 70 (3 O and 1 H)", "note": "Its form leaves a lasting rearrangement of the film. Its form is of a sort that usually isn't the lowest at this charge.", "r²SCAN": 0.08, "LAK": 0.09, "HSE06": 0.06}, {"member": "cell 4, site 126, Zn 67 (3 O and 1 H)", "note": "Its form leaves a lasting rearrangement of the film. Its form is of a sort that usually isn't the lowest at this charge.", "r²SCAN": 0.13, "LAK": 0.09, "HSE06": 0.13}, {"member": "cell 4, site 130, Zn 70 (4 O and 1 H)", "note": "Its form is of a sort that usually isn't the lowest at this charge.", "r²SCAN": -0.38, "LAK": -0.42, "HSE06": -0.42}, {"member": "cell 4, site 145, Zn 54 (3 O and 1 H)", "note": "Its form is of a sort that usually isn't the lowest at this charge.", "r²SCAN": -0.21, "LAK": -0.27, "HSE06": -0.22}, {"member": "cell 4, site 157, Zn 57 (3 O and 1 H)", "note": "Its form is of a sort that usually isn't the lowest at this charge.", "r²SCAN": 0.27, "LAK": 0.23, "HSE06": 0.29}, {"member": "cell 5, site 98, Zn 67 (4 O and 1 H)", "note": "Its form is of a sort that usually isn't the lowest at this charge.", "r²SCAN": -0.26, "LAK": -0.31, "HSE06": -0.33}, {"member": "cell 6, site 142, Zn 64 (3 O and 1 H)", "note": "Its form is of a sort that usually isn't the lowest at this charge.", "r²SCAN": 0.04, "LAK": 0.02, "HSE06": 0.0}, {"member": "cell 7, site 116, Zn 63 (4 O and 1 H)", "note": "Its form is of a sort that usually isn't the lowest at this charge.", "r²SCAN": -0.06, "LAK": -0.04, "HSE06": -0.08}, {"member": "cell 8, site 108, Zn 60 (3 O and 1 H)", "note": "Its form is of a sort that usually isn't the lowest at this charge.", "r²SCAN": 0.18, "LAK": 0.17, "HSE06": 0.13}, {"member": "cell 8, site 146, Zn 58 (3 O and 1 H)", "note": "Its form leaves a lasting rearrangement of the film. Its form is of a sort that usually isn't the lowest at this charge.", "LAK": 0.05, "HSE06": 0.11}]}, {"quantity": "the Zn 2p shift of a metal with a share of the trapped electrons at charge −1 (with two electrons trapped on metals), with the hole, in eV", "methods_and_checks": ["Plane-wave PAW DFT in VASP 6.6.1, with the potentials In_d, Ga_d_GW, Zn, O and H, at 450 eV, in a periodic amorphous cell of about 72 metal atoms, made self-consistent at the one k-point (¼, ¼, ¼). Each run begins with a rough one in PBEsol, which in a charged cell gives a BRMIX warning, as it starts from neutral atoms. Every run is a single point at a structure that r²SCAN relaxed in our DFT code, in a cell that a learned potential had quenched. A defect's structure is a minimum from a search about one site. It needn't be the lowest there, nor its charge the stable one. The cell has one defect for about 100 O, and a uniform background cancels any charge. Its O are matched to the perfect film's by the least movement, which also names any vacant site, and a distance from the defect is from the nearest of that site and its H. r²SCAN and LAK are meta-GGAs, and HSE06 is a screened hybrid. A shift is a core electron's binding energy, as XPS sees it, less its element's mean in the perfect cell. An initial-state shift has no hole, and is that of the depth of r²SCAN's 1s level, for the metals too. A shift with the hole comes from the cost in total energy of taking an electron from one atom's O 1s, In 3d, Ga 2p or Zn 2p shell and out of the cell, while the valence electrons relax, without spin, and the atoms and the other core electrons are held. That cost less the 1s level's depth is set against its mean over eight O, or two atoms of that metal, drawn at random from the perfect cell, and the difference is added to the initial-state shift. A defect's cell is aligned with the perfect one on the levels of the half of the atoms that lie furthest from the defect. The atoms described are any hydroxyl's O, the nearest metal to any H on metal and, where electrons are trapped, the nearby metal or pair of metals whose spheres gain most s electrons in r²SCAN. Beside an H, those must also match the metals that hold the electrons in our DFT code. If that leaves no O or no metal, the most changed one is added, which is that within 4 Å whose 1s level the defect moves most, up or down. In, Ga and Zn count as bonded to O within 2.65, 2.35 and 2.5 Å, and to H within 2.45, 2.2 and 2.25, and H to O within 1.3. An initial-state shift can have the wrong sign beside a defect: in our first 450 or so defects, r²SCAN's hole added 0.4 to 1.0 eV at a hydroxyl, and took 0.3 to 1.0 eV from a metal with trapped electrons, 0.2 ± 0.1 from a hydride's metal and 0.1 ± 0.2 from an O beside a vacancy. Beside a charged defect that was alone, with no free carriers, the shifts would be roughly 0.2 eV higher for each positive charge and lower for each negative one, which can be 100% of them, and that isn't added. The few drawn atoms leave the zero of the shifts with a hole unsure by about 0.04 eV, or 8% of a shift of 0.5 eV. In five defects' cells, a cutoff of 600 eV or four k-points moved r²SCAN's shifts by at most 0.01 eV, or 2% of their mean size. Between gases, such shifts were within about 5% of those of PySCF with all electrons, though each metal had only two or three gases. No larger cell was tried, and no second code has repeated a film. Against hydroxyls' measured O 1s shifts in eight crystalline hydroxides and oxyhydroxides, r²SCAN's were 14% (0.16 eV) off on average, mostly too small, which passes our bar of 25%. LAK's and HSE06's were 12% off. In amorphous InGaZnO₄, ZnGa₂O₄ and ZnAl₂O₄, seven separations of O 1s from a metal's line, less the same in that metal's own oxide, were 92% (0.23 eV) off in r²SCAN, which misses that bar, though the sources themselves scatter by 0.1 to 0.3 eV. The shifts of metal–metal bonds in GaSe and InSe had the right sign and were 33% too small, but are too few for a test. No shift at a vacancy or a hydride was checked."], "members": [{"member": "cell 1, site 116, Zn 71 (3 O)", "note": "Its form leaves a lasting rearrangement of the film. Its form is of a sort that in HSE06 is almost never as stable as charge +1, except in Ga-rich films with no In.", "r²SCAN": 0.16, "HSE06": 0.09}, {"member": "cell 1, site 145, Zn 55 (3 O)", "note": "Its form leaves a lasting rearrangement of the film. Its form is of a sort that in HSE06 is almost never as stable as charge +1, except in Ga-rich films with no In.", "r²SCAN": 0.17, "LAK": 0.13, "HSE06": 0.11}, {"member": "cell 3, site 156, Zn 61 (3 O)", "note": "Its form is of a sort that in HSE06 is almost never as stable as charge +1, except in Ga-rich films with no In.", "r²SCAN": 0.07, "LAK": 0.04, "HSE06": 0.0}, {"member": "cell 4, site 157, Zn 71 (3 O)", "note": "Its form is of a sort that in HSE06 is almost never as stable as charge +1, except in Ga-rich films with no In.", "r²SCAN": -0.39, "LAK": -0.47, "HSE06": -0.48}, {"member": "cell 6, site 122, Zn 70 (3 O)", "note": "Its form lies over another that a wider search found at its site. Its form is of a sort that in HSE06 is almost never as stable as charge +1, except in Ga-rich films with no In.", "r²SCAN": -0.05, "LAK": -0.09}, {"member": "cell 8, site 108, Zn 59 (3 O)", "note": "Its form leaves a lasting rearrangement of the film. Its form is of a sort that in HSE06 is almost never as stable as charge +1, except in Ga-rich films with no In.", "r²SCAN": -0.41, "LAK": -0.5, "HSE06": -0.52}]}, {"quantity": "the In 3d shift of a metal with a share of the trapped electrons at charge −1 (with two electrons trapped on metals), with the hole, in eV", "methods_and_checks": ["Plane-wave PAW DFT in VASP 6.6.1, with the potentials In_d, Ga_d_GW, Zn, O and H, at 450 eV, in a periodic amorphous cell of about 72 metal atoms, made self-consistent at the one k-point (¼, ¼, ¼). Each run begins with a rough one in PBEsol, which in a charged cell gives a BRMIX warning, as it starts from neutral atoms. Every run is a single point at a structure that r²SCAN relaxed in our DFT code, in a cell that a learned potential had quenched. A defect's structure is a minimum from a search about one site. It needn't be the lowest there, nor its charge the stable one. The cell has one defect for about 100 O, and a uniform background cancels any charge. Its O are matched to the perfect film's by the least movement, which also names any vacant site, and a distance from the defect is from the nearest of that site and its H. r²SCAN and LAK are meta-GGAs, and HSE06 is a screened hybrid. A shift is a core electron's binding energy, as XPS sees it, less its element's mean in the perfect cell. An initial-state shift has no hole, and is that of the depth of r²SCAN's 1s level, for the metals too. A shift with the hole comes from the cost in total energy of taking an electron from one atom's O 1s, In 3d, Ga 2p or Zn 2p shell and out of the cell, while the valence electrons relax, without spin, and the atoms and the other core electrons are held. That cost less the 1s level's depth is set against its mean over eight O, or two atoms of that metal, drawn at random from the perfect cell, and the difference is added to the initial-state shift. A defect's cell is aligned with the perfect one on the levels of the half of the atoms that lie furthest from the defect. The atoms described are any hydroxyl's O, the nearest metal to any H on metal and, where electrons are trapped, the nearby metal or pair of metals whose spheres gain most s electrons in r²SCAN. Beside an H, those must also match the metals that hold the electrons in our DFT code. If that leaves no O or no metal, the most changed one is added, which is that within 4 Å whose 1s level the defect moves most, up or down. In, Ga and Zn count as bonded to O within 2.65, 2.35 and 2.5 Å, and to H within 2.45, 2.2 and 2.25, and H to O within 1.3. An initial-state shift can have the wrong sign beside a defect: in our first 450 or so defects, r²SCAN's hole added 0.4 to 1.0 eV at a hydroxyl, and took 0.3 to 1.0 eV from a metal with trapped electrons, 0.2 ± 0.1 from a hydride's metal and 0.1 ± 0.2 from an O beside a vacancy. Beside a charged defect that was alone, with no free carriers, the shifts would be roughly 0.2 eV higher for each positive charge and lower for each negative one, which can be 100% of them, and that isn't added. The few drawn atoms leave the zero of the shifts with a hole unsure by about 0.04 eV, or 8% of a shift of 0.5 eV. In five defects' cells, a cutoff of 600 eV or four k-points moved r²SCAN's shifts by at most 0.01 eV, or 2% of their mean size. Between gases, such shifts were within about 5% of those of PySCF with all electrons, though each metal had only two or three gases. No larger cell was tried, and no second code has repeated a film. Against hydroxyls' measured O 1s shifts in eight crystalline hydroxides and oxyhydroxides, r²SCAN's were 14% (0.16 eV) off on average, mostly too small, which passes our bar of 25%. LAK's and HSE06's were 12% off. In amorphous InGaZnO₄, ZnGa₂O₄ and ZnAl₂O₄, seven separations of O 1s from a metal's line, less the same in that metal's own oxide, were 92% (0.23 eV) off in r²SCAN, which misses that bar, though the sources themselves scatter by 0.1 to 0.3 eV. The shifts of metal–metal bonds in GaSe and InSe had the right sign and were 33% too small, but are too few for a test. No shift at a vacancy or a hydride was checked."], "members": [{"member": "cell 1, site 145, In 11 (4 O)", "note": "Its form leaves a lasting rearrangement of the film. Its form is of a sort that in HSE06 is almost never as stable as charge +1, except in Ga-rich films with no In.", "r²SCAN": -0.6, "LAK": -0.61, "HSE06": -0.69}, {"member": "cell 1, site 87, In 3 (5 O)", "note": "Its form leaves a lasting rearrangement of the film. Its form is of a sort that in HSE06 is almost never as stable as charge +1, except in Ga-rich films with no In.", "r²SCAN": -0.81, "LAK": -0.8, "HSE06": -0.91}, {"note": "Its form is shallow in r²SCAN, and may ionise in a larger cell. Its form leaves a lasting rearrangement of the film. Its form is of a sort that in HSE06 is almost never as stable as charge +1, except in Ga-rich films with no In.", "r²SCAN": -0.87, "LAK": -0.81, "HSE06": -0.94}, {"member": "cell 2, site 142, In 11 (4 O)", "note": "Its form leaves a lasting rearrangement of the film. Its form is of a sort that in HSE06 is almost never as stable as charge +1, except in Ga-rich films with no In.", "r²SCAN": -0.29, "LAK": -0.23, "HSE06": -0.29}, {"note": "Its form leaves a lasting rearrangement of the film. Its form lies over another that a wider search found at its site. Its form is of a sort that in HSE06 is almost never as stable as charge +1, except in Ga-rich films with no In.", "r²SCAN": -0.36, "LAK": -0.33, "HSE06": -0.39}, {"member": "cell 3, site 119, In 7 (5 O)", "note": "Its form lies over another that a wider search found at its site. Its form is of a sort that in HSE06 is almost never as stable as charge +1, except in Ga-rich films with no In.", "r²SCAN": -0.5, "LAK": -0.44}, {"member": "cell 3, site 142, In 9 (3 O)", "note": "Its form is of a sort that in HSE06 is almost never as stable as charge +1, except in Ga-rich films with no In.", "r²SCAN": -0.52, "HSE06": -0.54}, {"member": "cell 3, site 72, In 8 (3 O)", "note": "Its form is shallow in r²SCAN, and may ionise in a larger cell. Its form lies over another that a wider search found at its site. Its form is of a sort that in HSE06 is almost never as stable as charge +1, except in Ga-rich films with no In.", "r²SCAN": -0.66, "HSE06": -0.71}, {"member": "cell 4, site 126, In 11 (2 O)", "note": "Its form is shallow in r²SCAN, and may ionise in a larger cell. Its form is of a sort that in HSE06 is almost never as stable as charge +1, except in Ga-rich films with no In.", "r²SCAN": -0.58}, {"member": "cell 4, site 130, In 9 (3 O)", "note": "Its form is shallow in r²SCAN, and may ionise in a larger cell. Its form is of a sort that in HSE06 is almost never as stable as charge +1, except in Ga-rich films with no In.", "r²SCAN": -0.9, "LAK": -0.87, "HSE06": -1.05}, {"member": "cell 4, site 145, In 11 (3 O)", "note": "Its form is shallow in r²SCAN, and may ionise in a larger cell. Its form is of a sort that in HSE06 is almost never as stable as charge +1, except in Ga-rich films with no In.", "r²SCAN": -0.81, "LAK": -0.76, "HSE06": -0.94}, {"member": "cell 5, site 165, In 1 (3 O)", "note": "Its form leaves a lasting rearrangement of the film. Its form is of a sort that in HSE06 is almost never as stable as charge +1, except in Ga-rich films with no In.", "r²SCAN": -0.35, "LAK": -0.34, "HSE06": -0.42}, {"member": "cell 5, site 78, In 3 (4 O)", "note": "Its form is of a sort that in HSE06 is almost never as stable as charge +1, except in Ga-rich films with no In.", "r²SCAN": -0.34, "LAK": -0.33, "HSE06": -0.4}, {"member": "cell 5, site 98, In 7 (4 O)", "note": "Its form is of a sort that in HSE06 is almost never as stable as charge +1, except in Ga-rich films with no In.", "r²SCAN": -0.24, "LAK": -0.26, "HSE06": -0.28}, {"member": "cell 6, site 100, In 3 (3 O)", "note": "Its form is of a sort that in HSE06 is almost never as stable as charge +1, except in Ga-rich films with no In.", "r²SCAN": -0.24, "LAK": -0.22, "HSE06": -0.28}, {"member": "cell 6, site 100, In 7 (5 O)", "note": "Its form is of a sort that in HSE06 is almost never as stable as charge +1, except in Ga-rich films with no In.", "r²SCAN": 0.1, "LAK": 0.13, "HSE06": 0.06}, {"member": "cell 6, site 122, In 5 (5 O)", "note": "Its form lies over another that a wider search found at its site. Its form is of a sort that in HSE06 is almost never as stable as charge +1, except in Ga-rich films with no In.", "r²SCAN": -0.58, "LAK": -0.57, "HSE06": -0.69}, {"member": "cell 6, site 122, from a search of the whole cell, In 7 (4 O)", "note": "Its form is of a sort that in HSE06 is almost never as stable as charge +1, except in Ga-rich films with no In.", "r²SCAN": -0.03, "LAK": 0.0, "HSE06": -0.07}, {"member": "cell 6, site 134, In 6 (4 O)", "note": "Its form is of a sort that in HSE06 is almost never as stable as charge +1, except in Ga-rich films with no In.", "r²SCAN": -0.54, "LAK": -0.58, "HSE06": -0.63}, {"member": "cell 7, site 104, In 11 (4 O)", "note": "Its form is of a sort that in HSE06 is almost never as stable as charge +1, except in Ga-rich films with no In.", "r²SCAN": -0.22, "LAK": -0.21, "HSE06": -0.28}, {"member": "cell 7, site 116, In 10 (5 O)", "note": "Its form is of a sort that in HSE06 is almost never as stable as charge +1, except in Ga-rich films with no In.", "r²SCAN": -0.77, "LAK": -0.77, "HSE06": -0.86}, {"member": "cell 7, site 116, In 4 (4 O)", "note": "Its form is of a sort that in HSE06 is almost never as stable as charge +1, except in Ga-rich films with no In.", "r²SCAN": -0.62, "HSE06": -0.67}, {"member": "cell 7, site 155, In 11 (3 O)", "note": "Its form is of a sort that in HSE06 is almost never as stable as charge +1, except in Ga-rich films with no In.", "r²SCAN": -0.13, "LAK": -0.11, "HSE06": -0.16}, {"member": "cell 8, site 108, In 3 (4 O)", "note": "Its form leaves a lasting rearrangement of the film. Its form is of a sort that in HSE06 is almost never as stable as charge +1, except in Ga-rich films with no In.", "r²SCAN": -0.83, "LAK": -0.86, "HSE06": -0.96}, {"member": "cell 8, site 142, In 6 (4 O)", "note": "Its form leaves a lasting rearrangement of the film. Its form is of a sort that in HSE06 is almost never as stable as charge +1, except in Ga-rich films with no In.", "r²SCAN": 0.03, "LAK": 0.02, "HSE06": -0.02}, {"member": "cell 8, site 146, In 9 (4 O)", "note": "Its form lies over another that a wider search found at its site. Its form is of a sort that in HSE06 is almost never as stable as charge +1, except in Ga-rich films with no In.", "r²SCAN": -0.37, "LAK": -0.38, "HSE06": -0.42}, {"member": "cell 8, site 94, In 7 (5 O)", "note": "Its form leaves a lasting rearrangement of the film. Its form lies over another that a wider search found at its site. Its form is of a sort that in HSE06 is almost never as stable as charge +1, except in Ga-rich films with no In.", "r²SCAN": 0.03, "LAK": 0.04, "HSE06": -0.04}]}, {"quantity": "the In 3d shift of the most changed metal within 4 Å at charge +1, with the hole, in eV", "methods_and_checks": ["Plane-wave PAW DFT in VASP 6.6.1, with the potentials In_d, Ga_d_GW, Zn, O and H, at 450 eV, in a periodic amorphous cell of about 72 metal atoms, made self-consistent at the one k-point (¼, ¼, ¼). Each run begins with a rough one in PBEsol, which in a charged cell gives a BRMIX warning, as it starts from neutral atoms. Every run is a single point at a structure that r²SCAN relaxed in our DFT code, in a cell that a learned potential had quenched. A defect's structure is a minimum from a search about one site. It needn't be the lowest there, nor its charge the stable one. The cell has one defect for about 100 O, and a uniform background cancels any charge. Its O are matched to the perfect film's by the least movement, which also names any vacant site, and a distance from the defect is from the nearest of that site and its H. r²SCAN and LAK are meta-GGAs, and HSE06 is a screened hybrid. A shift is a core electron's binding energy, as XPS sees it, less its element's mean in the perfect cell. An initial-state shift has no hole, and is that of the depth of r²SCAN's 1s level, for the metals too. A shift with the hole comes from the cost in total energy of taking an electron from one atom's O 1s, In 3d, Ga 2p or Zn 2p shell and out of the cell, while the valence electrons relax, without spin, and the atoms and the other core electrons are held. That cost less the 1s level's depth is set against its mean over eight O, or two atoms of that metal, drawn at random from the perfect cell, and the difference is added to the initial-state shift. A defect's cell is aligned with the perfect one on the levels of the half of the atoms that lie furthest from the defect. The atoms described are any hydroxyl's O, the nearest metal to any H on metal and, where electrons are trapped, the nearby metal or pair of metals whose spheres gain most s electrons in r²SCAN. Beside an H, those must also match the metals that hold the electrons in our DFT code. If that leaves no O or no metal, the most changed one is added, which is that within 4 Å whose 1s level the defect moves most, up or down. In, Ga and Zn count as bonded to O within 2.65, 2.35 and 2.5 Å, and to H within 2.45, 2.2 and 2.25, and H to O within 1.3. An initial-state shift can have the wrong sign beside a defect: in our first 450 or so defects, r²SCAN's hole added 0.4 to 1.0 eV at a hydroxyl, and took 0.3 to 1.0 eV from a metal with trapped electrons, 0.2 ± 0.1 from a hydride's metal and 0.1 ± 0.2 from an O beside a vacancy. Beside a charged defect that was alone, with no free carriers, the shifts would be roughly 0.2 eV higher for each positive charge and lower for each negative one, which can be 100% of them, and that isn't added. The few drawn atoms leave the zero of the shifts with a hole unsure by about 0.04 eV, or 8% of a shift of 0.5 eV. In five defects' cells, a cutoff of 600 eV or four k-points moved r²SCAN's shifts by at most 0.01 eV, or 2% of their mean size. Between gases, such shifts were within about 5% of those of PySCF with all electrons, though each metal had only two or three gases. No larger cell was tried, and no second code has repeated a film. Against hydroxyls' measured O 1s shifts in eight crystalline hydroxides and oxyhydroxides, r²SCAN's were 14% (0.16 eV) off on average, mostly too small, which passes our bar of 25%. LAK's and HSE06's were 12% off. In amorphous InGaZnO₄, ZnGa₂O₄ and ZnAl₂O₄, seven separations of O 1s from a metal's line, less the same in that metal's own oxide, were 92% (0.23 eV) off in r²SCAN, which misses that bar, though the sources themselves scatter by 0.1 to 0.3 eV. The shifts of metal–metal bonds in GaSe and InSe had the right sign and were 33% too small, but are too few for a test. No shift at a vacancy or a hydride was checked."], "members": [{"member": "cell 1, site 145, In 6 (4 O)", "r²SCAN": 0.04, "LAK": 0.07, "HSE06": 0.04}, {"member": "cell 1, site 87, from a later search, In 3 (6 O)", "note": "Its form leaves a lasting rearrangement of the film.", "r²SCAN": -0.09, "LAK": -0.06, "HSE06": -0.1}, {"member": "cell 3, site 119, In 10 (5 O)", "r²SCAN": 0.41, "LAK": 0.44, "HSE06": 0.45}, {"member": "cell 3, site 72, In 8 (6 O)", "r²SCAN": 0.25, "LAK": 0.27, "HSE06": 0.29}, {"member": "cell 8, site 146, In 9 (5 O)", "r²SCAN": 0.38, "LAK": 0.39, "HSE06": 0.4}], "agreement": {"margin": 0.05, "all methods": {"on_each_member's_sign": {"agree": 4, "disagree": 0, "too_close_to_tell": 1}, "on_each_pair's_order": {"agree": 9, "disagree": 0, "too_close_to_tell": 1}}, "LAK against r²SCAN": {"on_each_member's_sign": {"agree": 4, "disagree": 0, "too_close_to_tell": 1}, "on_each_pair's_order": {"agree": 9, "disagree": 0, "too_close_to_tell": 1}, "mean_difference": 0.024, "mean_absolute_difference_as_percent_of_the_mean_size": 10.3, "mean_absolute_difference_in_changes_between_members_as_percent_of_their_mean_size": 3.7}, "HSE06 against r²SCAN": {"on_each_member's_sign": {"agree": 4, "disagree": 0, "too_close_to_tell": 1}, "on_each_pair's_order": {"agree": 9, "disagree": 0, "too_close_to_tell": 1}, "mean_difference": 0.018, "mean_absolute_difference_as_percent_of_the_mean_size": 9.4, "mean_absolute_difference_in_changes_between_members_as_percent_of_their_mean_size": 10.4}}}, {"quantity": "the In 3d shift of the nearest metal to an H on metal at charge −1, with the hole, in eV", "methods_and_checks": ["Plane-wave PAW DFT in VASP 6.6.1, with the potentials In_d, Ga_d_GW, Zn, O and H, at 450 eV, in a periodic amorphous cell of about 72 metal atoms, made self-consistent at the one k-point (¼, ¼, ¼). Each run begins with a rough one in PBEsol, which in a charged cell gives a BRMIX warning, as it starts from neutral atoms. Every run is a single point at a structure that r²SCAN relaxed in our DFT code, in a cell that a learned potential had quenched. A defect's structure is a minimum from a search about one site. It needn't be the lowest there, nor its charge the stable one. The cell has one defect for about 100 O, and a uniform background cancels any charge. Its O are matched to the perfect film's by the least movement, which also names any vacant site, and a distance from the defect is from the nearest of that site and its H. r²SCAN and LAK are meta-GGAs, and HSE06 is a screened hybrid. A shift is a core electron's binding energy, as XPS sees it, less its element's mean in the perfect cell. An initial-state shift has no hole, and is that of the depth of r²SCAN's 1s level, for the metals too. A shift with the hole comes from the cost in total energy of taking an electron from one atom's O 1s, In 3d, Ga 2p or Zn 2p shell and out of the cell, while the valence electrons relax, without spin, and the atoms and the other core electrons are held. That cost less the 1s level's depth is set against its mean over eight O, or two atoms of that metal, drawn at random from the perfect cell, and the difference is added to the initial-state shift. A defect's cell is aligned with the perfect one on the levels of the half of the atoms that lie furthest from the defect. The atoms described are any hydroxyl's O, the nearest metal to any H on metal and, where electrons are trapped, the nearby metal or pair of metals whose spheres gain most s electrons in r²SCAN. Beside an H, those must also match the metals that hold the electrons in our DFT code. If that leaves no O or no metal, the most changed one is added, which is that within 4 Å whose 1s level the defect moves most, up or down. In, Ga and Zn count as bonded to O within 2.65, 2.35 and 2.5 Å, and to H within 2.45, 2.2 and 2.25, and H to O within 1.3. An initial-state shift can have the wrong sign beside a defect: in our first 450 or so defects, r²SCAN's hole added 0.4 to 1.0 eV at a hydroxyl, and took 0.3 to 1.0 eV from a metal with trapped electrons, 0.2 ± 0.1 from a hydride's metal and 0.1 ± 0.2 from an O beside a vacancy. Beside a charged defect that was alone, with no free carriers, the shifts would be roughly 0.2 eV higher for each positive charge and lower for each negative one, which can be 100% of them, and that isn't added. The few drawn atoms leave the zero of the shifts with a hole unsure by about 0.04 eV, or 8% of a shift of 0.5 eV. In five defects' cells, a cutoff of 600 eV or four k-points moved r²SCAN's shifts by at most 0.01 eV, or 2% of their mean size. Between gases, such shifts were within about 5% of those of PySCF with all electrons, though each metal had only two or three gases. No larger cell was tried, and no second code has repeated a film. Against hydroxyls' measured O 1s shifts in eight crystalline hydroxides and oxyhydroxides, r²SCAN's were 14% (0.16 eV) off on average, mostly too small, which passes our bar of 25%. LAK's and HSE06's were 12% off. In amorphous InGaZnO₄, ZnGa₂O₄ and ZnAl₂O₄, seven separations of O 1s from a metal's line, less the same in that metal's own oxide, were 92% (0.23 eV) off in r²SCAN, which misses that bar, though the sources themselves scatter by 0.1 to 0.3 eV. The shifts of metal–metal bonds in GaSe and InSe had the right sign and were 33% too small, but are too few for a test. No shift at a vacancy or a hydride was checked."], "members": [{"member": "cell 1, site 87, In 3 (4 O and 1 H)", "note": "Its form is of a sort that usually isn't the lowest at this charge.", "r²SCAN": -0.23, "LAK": -0.21, "HSE06": -0.25}, {"member": "cell 2, site 142, In 11 (4 O and 1 H)", "note": "Its form leaves a lasting rearrangement of the film. Its form is of a sort that usually isn't the lowest at this charge.", "r²SCAN": 0.17, "LAK": 0.21, "HSE06": 0.22}, {"member": "cell 3, site 142, In 9 (3 O and 1 H)", "note": "Its form is of a sort that usually isn't the lowest at this charge.", "r²SCAN": 0.19, "LAK": 0.21, "HSE06": 0.24}, {"member": "cell 7, site 155, In 11 (4 O and 1 H)", "note": "Its form is of a sort that usually isn't the lowest at this charge.", "r²SCAN": -0.56, "LAK": -0.57, "HSE06": -0.6}, {"member": "cell 7, site 80, In 8 (4 O and 1 H)", "note": "Its form leaves a lasting rearrangement of the film. Its form is of a sort that usually isn't the lowest at this charge.", "r²SCAN": -0.17, "LAK": -0.16, "HSE06": -0.18}], "agreement": {"margin": 0.05, "all methods": {"on_each_member's_sign": {"agree": 5, "disagree": 0}, "on_each_pair's_order": {"agree": 8, "disagree": 0, "too_close_to_tell": 2}}, "LAK against r²SCAN": {"on_each_member's_sign": {"agree": 5, "disagree": 0}, "on_each_pair's_order": {"agree": 8, "disagree": 0, "too_close_to_tell": 2}, "mean_difference": 0.016, "mean_absolute_difference_as_percent_of_the_mean_size": 7.6, "mean_absolute_difference_in_changes_between_members_as_percent_of_their_mean_size": 5.8}, "HSE06 against r²SCAN": {"on_each_member's_sign": {"agree": 5, "disagree": 0}, "on_each_pair's_order": {"agree": 9, "disagree": 0, "too_close_to_tell": 1}, "mean_difference": 0.006, "mean_absolute_difference_as_percent_of_the_mean_size": 12.9, "mean_absolute_difference_in_changes_between_members_as_percent_of_their_mean_size": 13.2}}}, {"quantity": "the Ga 2p shift of the most changed metal within 4 Å at charge +1, with the hole, in eV", "methods_and_checks": ["Plane-wave PAW DFT in VASP 6.6.1, with the potentials In_d, Ga_d_GW, Zn, O and H, at 450 eV, in a periodic amorphous cell of about 72 metal atoms, made self-consistent at the one k-point (¼, ¼, ¼). Each run begins with a rough one in PBEsol, which in a charged cell gives a BRMIX warning, as it starts from neutral atoms. Every run is a single point at a structure that r²SCAN relaxed in our DFT code, in a cell that a learned potential had quenched. A defect's structure is a minimum from a search about one site. It needn't be the lowest there, nor its charge the stable one. The cell has one defect for about 100 O, and a uniform background cancels any charge. Its O are matched to the perfect film's by the least movement, which also names any vacant site, and a distance from the defect is from the nearest of that site and its H. r²SCAN and LAK are meta-GGAs, and HSE06 is a screened hybrid. A shift is a core electron's binding energy, as XPS sees it, less its element's mean in the perfect cell. An initial-state shift has no hole, and is that of the depth of r²SCAN's 1s level, for the metals too. A shift with the hole comes from the cost in total energy of taking an electron from one atom's O 1s, In 3d, Ga 2p or Zn 2p shell and out of the cell, while the valence electrons relax, without spin, and the atoms and the other core electrons are held. That cost less the 1s level's depth is set against its mean over eight O, or two atoms of that metal, drawn at random from the perfect cell, and the difference is added to the initial-state shift. A defect's cell is aligned with the perfect one on the levels of the half of the atoms that lie furthest from the defect. The atoms described are any hydroxyl's O, the nearest metal to any H on metal and, where electrons are trapped, the nearby metal or pair of metals whose spheres gain most s electrons in r²SCAN. Beside an H, those must also match the metals that hold the electrons in our DFT code. If that leaves no O or no metal, the most changed one is added, which is that within 4 Å whose 1s level the defect moves most, up or down. In, Ga and Zn count as bonded to O within 2.65, 2.35 and 2.5 Å, and to H within 2.45, 2.2 and 2.25, and H to O within 1.3. An initial-state shift can have the wrong sign beside a defect: in our first 450 or so defects, r²SCAN's hole added 0.4 to 1.0 eV at a hydroxyl, and took 0.3 to 1.0 eV from a metal with trapped electrons, 0.2 ± 0.1 from a hydride's metal and 0.1 ± 0.2 from an O beside a vacancy. Beside a charged defect that was alone, with no free carriers, the shifts would be roughly 0.2 eV higher for each positive charge and lower for each negative one, which can be 100% of them, and that isn't added. The few drawn atoms leave the zero of the shifts with a hole unsure by about 0.04 eV, or 8% of a shift of 0.5 eV. In five defects' cells, a cutoff of 600 eV or four k-points moved r²SCAN's shifts by at most 0.01 eV, or 2% of their mean size. Between gases, such shifts were within about 5% of those of PySCF with all electrons, though each metal had only two or three gases. No larger cell was tried, and no second code has repeated a film. Against hydroxyls' measured O 1s shifts in eight crystalline hydroxides and oxyhydroxides, r²SCAN's were 14% (0.16 eV) off on average, mostly too small, which passes our bar of 25%. LAK's and HSE06's were 12% off. In amorphous InGaZnO₄, ZnGa₂O₄ and ZnAl₂O₄, seven separations of O 1s from a metal's line, less the same in that metal's own oxide, were 92% (0.23 eV) off in r²SCAN, which misses that bar, though the sources themselves scatter by 0.1 to 0.3 eV. The shifts of metal–metal bonds in GaSe and InSe had the right sign and were 33% too small, but are too few for a test. No shift at a vacancy or a hydride was checked."], "members": [{"note": "Its form lies over another that a wider search found at its site.", "r²SCAN": 0.4, "LAK": 0.4, "HSE06": 0.41}, {"member": "cell 3, site 142, Ga 34 (4 O)", "HSE06": 0.62}, {"member": "cell 3, site 156, Ga 32 (4 O)", "r²SCAN": 0.38, "LAK": 0.34, "HSE06": 0.4}, {"member": "cell 4, site 126, Ga 18 (4 O)", "note": "Its form lies over another that a wider search found at its site.", "LAK": 0.11}, {"member": "cell 4, site 126, from a later search, Ga 18 (4 O)", "r²SCAN": -0.03, "LAK": -0.04, "HSE06": -0.04}, {"member": "cell 4, site 157, Ga 34 (4 O)", "r²SCAN": 0.71, "LAK": 0.73, "HSE06": 0.77}, {"member": "cell 5, site 165, Ga 42 (5 O)", "note": "Its form lies over another that a wider search found at its site.", "r²SCAN": -0.02, "LAK": 0.01, "HSE06": -0.02}, {"member": "cell 5, site 165, from a later search, Ga 36 (4 O)", "r²SCAN": 0.37, "LAK": 0.37, "HSE06": 0.4}, {"member": "cell 5, site 78, Ga 23 (5 O)", "r²SCAN": 0.72, "LAK": 0.81, "HSE06": 0.77}, {"member": "cell 5, site 98, Ga 24 (4 O)", "r²SCAN": 0.26, "LAK": 0.28, "HSE06": 0.26}, {"member": "cell 6, site 122, Ga 34 (4 O)", "note": "Its form leaves a lasting rearrangement of the film.", "LAK": 0.61}, {"member": "cell 7, site 104, Ga 42 (4 O)", "LAK": 0.52, "HSE06": 0.54}, {"member": "cell 8, site 108, Ga 19 (4 O)", "note": "Its form leaves a lasting rearrangement of the film.", "r²SCAN": 0.37, "LAK": 0.36, "HSE06": 0.4}, {"member": "cell 8, site 142, Ga 41 (4 O)", "r²SCAN": 0.46, "LAK": 0.46, "HSE06": 0.5}, {"member": "cell 8, site 94, Ga 43 (4 O)", "r²SCAN": 0.33, "LAK": 0.34, "HSE06": 0.35}]}]}